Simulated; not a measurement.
{"material": "N in Pd at 800 K", "family": "solutes at the grain boundaries of liners, plugs and other chip metals", "design": {"metal": "Pd", "solute": "N", "kelvin": 800}, "subject": "A solute's segregation to high-angle grain boundaries of a metal", "method": "The DFT code: r²SCAN with PAW at 420 eV and Gaussian smearing of 0.2 eV, extrapolated to none, with spin where the host is Co, and a starting spin on solutes that may keep one. One solute lies in a crystal of 96 to 128 atoms, or at one of three high-angle boundaries in a periodic bicrystal of 80 to 112. The learned potential PET-OMat (or PET-MAD, for Ti, and for O and F in Co, Mo and W) picks up to four sites at each, and DFT relaxes them. The boundaries' widths, the harmonic vibrations and the thermal expansion come from such a potential. White and Coghlan's isotherm combines the sites. Each energy is corrected, from DFT's stress, for the strain that the cell would release if the grain could swell or the boundary widen. The boundary's stiffness is the potential's.", "check_against_measurements": {"summary": "No usable free energy of one solute was found measured in any of these metals, so the checks are on others. On fourteen pairs in Cu, Ni, Al, Pt and Nb, the change between two solutes was 0.28 eV off, against 0.46 for predicting no change, and on ten in Fe it was 0.55 against 0.35, mostly since P and S were 1.1 and 0.7 eV too strong, with nearly every large change in the right direction. The measured values were about 0.6 of ours, so the error grows with the strength. Four pairs in hcp metals were checked, which is too few for a verdict. Ca and Y in Mg (−0.37 and −0.25 eV) were near the −0.32 and −0.27 that we derived from single boundaries' profiles (Mouhib 2024, whose own value from the peak is about −0.16, and Robson 2016). Co and Cr in Zr were too strong by 1.2 and 0.5 eV, against tracer diffusion's −0.07 and 0 (Corvalán Moya 2007), and the cause is unchecked. In an as-grown Ru film, which needn't be at equilibrium, one impurity that segregates in our calculation wasn't enriched at the boundaries (Wang and co-workers). Nothing checks the deepest site or the added volume, and the clean boundaries' energies, which the reports print, failed a check against hot metals, by threefold in W and Mo.", "properties": {"free energy of segregation to the boundaries": {"bar": "unchecked", "least_change_taken_as_resolved": "0.7 eV"}}, "failed": {"a clean boundary's energy": "an error in a change of 0.60 in the logarithm, against a bar of 0.30 and 0.50 for predicting no change"}}, "limits": "Three ordered boundaries stand for a polycrystal's. The sites fill independently, so solutes neither attract nor repel one another, beyond their own images 5 to 10 Å away. Whether the solute would dissolve or precipitate isn't tested. A site is set aside if the boundary rebuilds around it and stays so without the solute. In the small cell one grain can slide about 1 Å towards a solute. Such sites are kept, and their number is rough. A solute with no preference comes out near −0.05 eV, since the sites that are counted can make several monolayers. The boundaries in Ti, hcp Co and Au include twins or other boundaries of low energy, since some that are more general rebuild in the potential. r²SCAN in the DFT code gives hcp Co a fault of −75 mJ/m², against a measured 27 (Korner 1983), and magnetises Pd, which is held nonmagnetic here. The causes are unchecked. A solute with spin starts from one state in each cell, and no lower one is sought. In test cells of non-magnetic metals, of which only Cu's had a grain boundary, other starts lowered none by more than 0.13 eV, except Co in Au (0.7 eV). At the twist boundaries of Ti and hcp Co, the k-mesh lacks some of the cell's symmetry along its long axis, which the DFT code may warn of. The effect wasn't measured.", "values": [{"property": "volume that one dissolved atom adds", "value": 11.702, "unit": "Å³"}, {"property": "free energy of segregation to the boundaries", "value": -0.311, "unit": "eV"}, {"property": "segregation energy at the deepest site that was calculated", "value": -0.595, "unit": "eV"}], "free_energy_of_segregation_eV_by_kelvin": {"400": -0.43, "500": -0.398, "600": -0.367, "700": -0.339, "800": -0.311, "900": -0.284}, "report": "Pd is fcc here, with a = 3.908 Å and a bulk modulus of 184 GPa.\nIn the grain, N (interstitial, 4 neighbours at 1.88 Å and the next at 3.27) changes the volume by +11.70 Å³, or +78% of one Pd atom's. The learned potential PET-OMat relaxed that cell, and r²SCAN relaxed it further.\nAnother site there (interstitial, 6 neighbours at 2.02 Å and the next at 3.44) is 0.04 eV higher.\nThe energy to move one N from the grain to each site, without vibrations, so that a negative one attracts it. The learned potential PET-OMat picked and first relaxed these sites, and r²SCAN in the DFT code relaxed them further wherever its forces asked for that. A site's number names a place in that clean boundary, and is the same for every solute in this metal. Its count can take in other sites that are nearly alike.\n  Σ5(210) tilt, clean 0.96 J/m² at 0 K:\n    -0.60 eV, counted as 5.9 sites/nm² (interstitial, 6 neighbours at 2.05–2.10 Å and the next at 3.51)\n    -0.59 eV, counted as 5.9 sites/nm² (interstitial, 5 neighbours at 1.93–2.07 Å and the next at 3.18)\n    -0.57 eV, counted as 5.9 sites/nm² (interstitial, 4 neighbours at 1.90–1.91 Å and the next at 2.96)\n    -0.28 eV, counted as 5.9 sites/nm² (in place of one Pd, 1.4 Å from site 3, 4 neighbours at 1.93–1.94 Å and the next at 2.86)\n    Sites set aside, since the metal stayed rebuilt in the potential once the solute was gone: 1.\n  Σ9(221) tilt, clean 0.80 J/m² at 0 K:\n    -0.37 eV, counted as 4.4 sites/nm² (interstitial, with like sites only 2.75 Å apart, 5 neighbours at 1.97–2.03 Å and the next at 3.37)\n    -0.35 eV, counted as 4.4 sites/nm² (interstitial, with like sites only 2.75 Å apart, 5 neighbours at 1.98–2.04 Å and the next at 3.34)\n    -0.19 eV, counted as 4.4 sites/nm² (interstitial, with like sites only 2.75 Å apart, 5 neighbours at 2.00–2.07 Å and the next at 2.66)\n  Σ5(100) twist, clean 0.73 J/m² at 0 K:\n    -0.50 eV, counted as 5.2 sites/nm² (interstitial, 4 neighbours at 1.91 Å and the next at 3.28)\n    -0.48 eV, counted as 21.0 sites/nm² (interstitial, with like sites only 2.07 Å apart, 4 neighbours at 1.91 Å and the next at 3.08)\n    -0.28 eV, counted as 5.2 sites/nm² (interstitial, 6 neighbours at 1.98–2.20 Å and the next at 3.57)\nTo the three boundaries together, at 800 K and a quarter of a monolayer, the free energy of segregation is -0.31 eV. It would be -0.47 without the vibrations and thermal expansion, which are the learned potential's, on the structures that it relaxed.", "cells": [{"cell": "clean grain", "k_mesh": [6, 6, 6], "energy_eV": -754458.8097940629, "stress_GPa": [[-0.1881, 0.0, 0.0], [0.0, -0.1881, -0.0], [0.0, -0.0, -0.1881]], "total_site_moment_bohr_magnetons": 0.0, "start_made_by": "the ideal lattice", "start_angstrom": {"symbols": ["Pd", "Pd", "Pd", "Pd", "Pd", "Pd", "Pd", "Pd", "Pd", "Pd", "Pd", "Pd", "Pd", "Pd", "Pd", "Pd", "Pd", "Pd", "Pd", "Pd", "Pd", "Pd", "Pd", "Pd", "Pd", "Pd", "Pd", "Pd", "Pd", "Pd", "Pd", "Pd", "Pd", "Pd", "Pd", "Pd", "Pd", "Pd", "Pd", "Pd", "Pd", "Pd", "Pd", "Pd", "Pd", "Pd", "Pd", "Pd", "Pd", "Pd", "Pd", "Pd", "Pd", "Pd", "Pd", "Pd", "Pd", "Pd", "Pd", "Pd", "Pd", "Pd", "Pd", "Pd", "Pd", "Pd", "Pd", "Pd", "Pd", "Pd", "Pd", "Pd", "Pd", "Pd", "Pd", "Pd", "Pd", "Pd", "Pd", "Pd", "Pd", "Pd", "Pd", "Pd", "Pd", "Pd", "Pd", "Pd", "Pd", "Pd", "Pd", "Pd", "Pd", "Pd", "Pd", "Pd", "Pd", "Pd", "Pd", "Pd", "Pd", "Pd", "Pd", "Pd", "Pd", "Pd", "Pd", "Pd"], "cell": [[11.7243, 0.0, 0.0], [0.0, 11.7243, 0.0], [0.0, 0.0, 11.7243]], "positions": [[0.0, 0.0, 0.0], [0.0, 1.95405, 1.95405], [1.95405, 0.0, 1.95405], [1.95405, 1.95405, 0.0], [0.0, 0.0, 3.9081], [0.0, 1.95405, 5.86215], [1.95405, 0.0, 5.86215], [1.95405, 1.95405, 3.9081], [0.0, 0.0, 7.8162], [0.0, 1.95405, 9.77025], [1.95405, 0.0, 9.77025], [1.95405, 1.95405, 7.8162], [0.0, 3.9081, 0.0], [0.0, 5.86215, 1.95405], [1.95405, 3.9081, 1.95405], [1.95405, 5.86215, 0.0], [0.0, 3.9081, 3.9081], [0.0, 5.86215, 5.86215], [1.95405, 3.9081, 5.86215], [1.95405, 5.86215, 3.9081], [0.0, 3.9081, 7.8162], [0.0, 5.86215, 9.77025], [1.95405, 3.9081, 9.77025], [1.95405, 5.86215, 7.8162], [0.0, 7.8162, 0.0], [0.0, 9.77025, 1.95405], [1.95405, 7.8162, 1.95405], [1.95405, 9.77025, 0.0], [0.0, 7.8162, 3.9081], [0.0, 9.77025, 5.86215], [1.95405, 7.8162, 5.86215], [1.95405, 9.77025, 3.9081], [0.0, 7.8162, 7.8162], [0.0, 9.77025, 9.77025], [1.95405, 7.8162, 9.77025], [1.95405, 9.77025, 7.8162], [3.9081, 0.0, 0.0], [3.9081, 1.95405, 1.95405], [5.86215, 0.0, 1.95405], [5.86215, 1.95405, 0.0], [3.9081, 0.0, 3.9081], [3.9081, 1.95405, 5.86215], [5.86215, 0.0, 5.86215], [5.86215, 1.95405, 3.9081], [3.9081, 0.0, 7.8162], [3.9081, 1.95405, 9.77025], [5.86215, 0.0, 9.77025], [5.86215, 1.95405, 7.8162], [3.9081, 3.9081, 0.0], [3.9081, 5.86215, 1.95405], [5.86215, 3.9081, 1.95405], [5.86215, 5.86215, 0.0], [3.9081, 3.9081, 3.9081], [3.9081, 5.86215, 5.86215], [5.86215, 3.9081, 5.86215], [5.86215, 5.86215, 3.9081], [3.9081, 3.9081, 7.8162], [3.9081, 5.86215, 9.77025], [5.86215, 3.9081, 9.77025], [5.86215, 5.86215, 7.8162], [3.9081, 7.8162, 0.0], [3.9081, 9.77025, 1.95405], [5.86215, 7.8162, 1.95405], [5.86215, 9.77025, 0.0], [3.9081, 7.8162, 3.9081], [3.9081, 9.77025, 5.86215], [5.86215, 7.8162, 5.86215], [5.86215, 9.77025, 3.9081], [3.9081, 7.8162, 7.8162], [3.9081, 9.77025, 9.77025], [5.86215, 7.8162, 9.77025], [5.86215, 9.77025, 7.8162], [7.8162, 0.0, 0.0], [7.8162, 1.95405, 1.95405], [9.77025, 0.0, 1.95405], [9.77025, 1.95405, 0.0], [7.8162, 0.0, 3.9081], [7.8162, 1.95405, 5.86215], [9.77025, 0.0, 5.86215], [9.77025, 1.95405, 3.9081], [7.8162, 0.0, 7.8162], [7.8162, 1.95405, 9.77025], [9.77025, 0.0, 9.77025], [9.77025, 1.95405, 7.8162], [7.8162, 3.9081, 0.0], [7.8162, 5.86215, 1.95405], [9.77025, 3.9081, 1.95405], [9.77025, 5.86215, 0.0], [7.8162, 3.9081, 3.9081], [7.8162, 5.86215, 5.86215], [9.77025, 3.9081, 5.86215], [9.77025, 5.86215, 3.9081], [7.8162, 3.9081, 7.8162], [7.8162, 5.86215, 9.77025], [9.77025, 3.9081, 9.77025], [9.77025, 5.86215, 7.8162], [7.8162, 7.8162, 0.0], [7.8162, 9.77025, 1.95405], [9.77025, 7.8162, 1.95405], [9.77025, 9.77025, 0.0], [7.8162, 7.8162, 3.9081], [7.8162, 9.77025, 5.86215], [9.77025, 7.8162, 5.86215], [9.77025, 9.77025, 3.9081], [7.8162, 7.8162, 7.8162], [7.8162, 9.77025, 9.77025], [9.77025, 7.8162, 9.77025], [9.77025, 9.77025, 7.8162]]}, "relaxed_by_dft_angstrom": {"symbols": ["Pd", "Pd", "Pd", "Pd", "Pd", "Pd", "Pd", "Pd", "Pd", "Pd", "Pd", "Pd", "Pd", "Pd", "Pd", "Pd", "Pd", "Pd", "Pd", "Pd", "Pd", "Pd", "Pd", "Pd", "Pd", "Pd", "Pd", "Pd", "Pd", "Pd", "Pd", "Pd", "Pd", "Pd", "Pd", "Pd", "Pd", "Pd", "Pd", "Pd", "Pd", "Pd", "Pd", "Pd", "Pd", "Pd", "Pd", "Pd", "Pd", "Pd", "Pd", "Pd", "Pd", "Pd", "Pd", "Pd", "Pd", "Pd", "Pd", "Pd", "Pd", "Pd", "Pd", "Pd", "Pd", "Pd", "Pd", "Pd", "Pd", "Pd", "Pd", "Pd", "Pd", "Pd", "Pd", "Pd", "Pd", "Pd", "Pd", "Pd", "Pd", "Pd", "Pd", "Pd", "Pd", "Pd", "Pd", "Pd", "Pd", "Pd", "Pd", "Pd", "Pd", "Pd", "Pd", "Pd", "Pd", "Pd", "Pd", "Pd", "Pd", "Pd", "Pd", "Pd", "Pd", "Pd", "Pd", "Pd"], "cell": [[11.7243, 0.0, 0.0], [0.0, 11.7243, 0.0], [0.0, 0.0, 11.7243]], "positions": [[0.0, 0.0, 0.0], [0.0, 1.95405, 1.95405], [1.95405, 0.0, 1.95405], [1.95405, 1.95405, 0.0], [0.0, 0.0, 3.9081], [0.0, 1.95405, 5.86215], [1.95405, 0.0, 5.86215], [1.95405, 1.95405, 3.9081], [0.0, 0.0, 7.8162], [0.0, 1.95405, 9.77025], [1.95405, 0.0, 9.77025], [1.95405, 1.95405, 7.8162], [0.0, 3.9081, 0.0], [0.0, 5.86215, 1.95405], [1.95405, 3.9081, 1.95405], [1.95405, 5.86215, 0.0], [0.0, 3.9081, 3.9081], [0.0, 5.86215, 5.86215], [1.95405, 3.9081, 5.86215], [1.95405, 5.86215, 3.9081], [0.0, 3.9081, 7.8162], [0.0, 5.86215, 9.77025], [1.95405, 3.9081, 9.77025], [1.95405, 5.86215, 7.8162], [0.0, 7.8162, 0.0], [0.0, 9.77025, 1.95405], [1.95405, 7.8162, 1.95405], [1.95405, 9.77025, 0.0], [0.0, 7.8162, 3.9081], [0.0, 9.77025, 5.86215], [1.95405, 7.8162, 5.86215], [1.95405, 9.77025, 3.9081], [0.0, 7.8162, 7.8162], [0.0, 9.77025, 9.77025], [1.95405, 7.8162, 9.77025], [1.95405, 9.77025, 7.8162], [3.9081, 0.0, 0.0], [3.9081, 1.95405, 1.95405], [5.86215, 0.0, 1.95405], [5.86215, 1.95405, 0.0], [3.9081, 0.0, 3.9081], [3.9081, 1.95405, 5.86215], [5.86215, 0.0, 5.86215], [5.86215, 1.95405, 3.9081], [3.9081, 0.0, 7.8162], [3.9081, 1.95405, 9.77025], [5.86215, 0.0, 9.77025], [5.86215, 1.95405, 7.8162], [3.9081, 3.9081, 0.0], [3.9081, 5.86215, 1.95405], [5.86215, 3.9081, 1.95405], [5.86215, 5.86215, 0.0], [3.9081, 3.9081, 3.9081], [3.9081, 5.86215, 5.86215], [5.86215, 3.9081, 5.86215], [5.86215, 5.86215, 3.9081], [3.9081, 3.9081, 7.8162], [3.9081, 5.86215, 9.77025], [5.86215, 3.9081, 9.77025], [5.86215, 5.86215, 7.8162], [3.9081, 7.8162, 0.0], [3.9081, 9.77025, 1.95405], [5.86215, 7.8162, 1.95405], [5.86215, 9.77025, 0.0], [3.9081, 7.8162, 3.9081], [3.9081, 9.77025, 5.86215], [5.86215, 7.8162, 5.86215], [5.86215, 9.77025, 3.9081], [3.9081, 7.8162, 7.8162], [3.9081, 9.77025, 9.77025], [5.86215, 7.8162, 9.77025], [5.86215, 9.77025, 7.8162], [7.8162, 0.0, 0.0], [7.8162, 1.95405, 1.95405], [9.77025, 0.0, 1.95405], [9.77025, 1.95405, 0.0], [7.8162, 0.0, 3.9081], [7.8162, 1.95405, 5.86215], [9.77025, 0.0, 5.86215], [9.77025, 1.95405, 3.9081], [7.8162, 0.0, 7.8162], [7.8162, 1.95405, 9.77025], [9.77025, 0.0, 9.77025], [9.77025, 1.95405, 7.8162], [7.8162, 3.9081, 0.0], [7.8162, 5.86215, 1.95405], [9.77025, 3.9081, 1.95405], [9.77025, 5.86215, 0.0], [7.8162, 3.9081, 3.9081], [7.8162, 5.86215, 5.86215], [9.77025, 3.9081, 5.86215], [9.77025, 5.86215, 3.9081], [7.8162, 3.9081, 7.8162], [7.8162, 5.86215, 9.77025], [9.77025, 3.9081, 9.77025], [9.77025, 5.86215, 7.8162], [7.8162, 7.8162, 0.0], [7.8162, 9.77025, 1.95405], [9.77025, 7.8162, 1.95405], [9.77025, 9.77025, 0.0], [7.8162, 7.8162, 3.9081], [7.8162, 9.77025, 5.86215], [9.77025, 7.8162, 5.86215], [9.77025, 9.77025, 3.9081], [7.8162, 7.8162, 7.8162], [7.8162, 9.77025, 9.77025], [9.77025, 7.8162, 9.77025], [9.77025, 9.77025, 7.8162]]}}, {"cell": "grain with one N", "site": "interstitial, 4 neighbours at 1.88 Å and the next at 3.27", "energy_from_the_grain_eV": 0.0, "k_mesh": [6, 6, 6], "energy_eV": -754842.3492879607, "stress_GPa": [[-1.5278, 0.0, -0.0], [0.0, -1.5278, 0.0], [-0.0, 0.0, -1.5278]], "total_site_moment_bohr_magnetons": 0.0, "start_made_by": "relaxation in the learned potential PET-OMat", "start_angstrom": {"symbols": ["Pd", "Pd", "Pd", "Pd", "Pd", "Pd", "Pd", "Pd", "Pd", "Pd", "Pd", "Pd", "Pd", "Pd", "Pd", "Pd", "Pd", "Pd", "Pd", "Pd", "Pd", "Pd", "Pd", "Pd", "Pd", "Pd", "Pd", "Pd", "Pd", "Pd", "Pd", "Pd", "Pd", "Pd", "Pd", "Pd", "Pd", "Pd", "Pd", "Pd", "Pd", "Pd", "Pd", "Pd", "Pd", "Pd", "Pd", "Pd", "Pd", "Pd", "Pd", "Pd", "Pd", "Pd", "Pd", "Pd", "Pd", "Pd", "Pd", "Pd", "Pd", "Pd", "Pd", "Pd", "Pd", "Pd", "Pd", "Pd", "Pd", "Pd", "Pd", "Pd", "Pd", "Pd", "Pd", "Pd", "Pd", "Pd", "Pd", "Pd", "Pd", "Pd", "Pd", "Pd", "Pd", "Pd", "Pd", "Pd", "Pd", "Pd", "Pd", "Pd", "Pd", "Pd", "Pd", "Pd", "Pd", "Pd", "Pd", "Pd", "Pd", "Pd", "Pd", "Pd", "Pd", "Pd", "Pd", "Pd", "N"], "cell": [[11.7243, 0.0, 0.0], [0.0, 11.7243, 0.0], [0.0, 0.0, 11.7243]], "positions": [[-0.097814, -0.096342, -0.09371], [-0.097814, 2.056054, 2.058687], [2.054582, -0.096342, 2.058687], [2.054582, 2.056054, -0.09371], [-0.010015, -0.008543, 3.935521], [-0.000619, 1.958859, 5.870027], [1.957386, 0.000854, 5.870027], [1.966783, 1.968255, 3.935521], [-0.000619, 0.000854, 7.819249], [-0.010015, 1.968255, 9.753756], [1.966783, -0.008543, 9.753756], [1.957386, 1.958859, 7.819249], [-0.010015, 3.932889, -0.005911], [-0.000619, 5.867395, 1.961491], [1.966783, 3.932889, 1.970887], [1.957386, 5.867395, 0.003486], [-0.009211, 3.945546, 3.948178], [-0.002457, 5.874768, 5.8774], [1.95833, 3.918644, 5.87434], [1.95833, 5.871708, 3.921276], [-0.001563, 3.918644, 7.814936], [-0.001563, 5.871708, 9.768001], [1.965979, 3.945546, 9.741098], [1.959225, 5.874768, 7.811877], [-0.000619, 7.816617, 0.003486], [-0.010015, 9.751124, 1.970887], [1.957386, 7.816617, 1.961491], [1.966783, 9.751124, -0.005911], [-0.001563, 7.812304, 3.921276], [-0.001563, 9.765369, 5.87434], [1.959225, 7.809244, 5.8774], [1.965979, 9.738466, 3.948178], [-0.002457, 7.809244, 7.811877], [-0.009211, 9.738466, 9.741098], [1.95833, 7.812304, 9.768001], [1.95833, 9.765369, 7.814936], [3.931416, -0.008543, -0.005911], [3.931416, 1.968255, 1.970887], [5.865923, 0.000854, 1.961491], [5.865923, 1.958859, 0.003486], [3.944074, -0.007739, 3.948178], [3.917171, 1.959803, 5.87434], [5.873296, -0.000985, 5.8774], [5.870236, 1.959803, 3.921276], [3.917171, -9e-05, 7.814936], [3.944074, 1.967451, 9.741098], [5.870236, -9e-05, 9.768001], [5.873296, 1.960697, 7.811877], [3.944074, 3.945546, -0.005107], [3.917171, 5.871708, 1.962435], [5.870236, 3.918644, 1.962435], [5.873296, 5.874768, 0.001647], [3.914592, 3.916064, 3.918696], [3.914773, 5.86608, 5.868712], [5.864608, 3.916246, 5.868712], [5.864608, 5.86608, 3.918878], [3.918433, 3.919905, 7.811918], [3.918433, 5.874726, 9.766739], [5.873254, 3.919905, 9.766739], [5.866701, 5.868173, 7.818471], [3.917171, 7.812304, 0.002542], [3.944074, 9.738466, 1.970083], [5.873296, 7.809244, 1.963329], [5.870236, 9.765369, 0.002542], [3.918433, 7.809286, 3.922537], [3.918433, 9.764107, 5.877358], [5.866701, 7.815839, 5.870805], [5.873254, 9.764107, 3.922537], [3.914773, 7.817932, 7.820565], [3.914592, 9.767948, 9.77058], [5.864608, 7.817932, 9.770399], [5.864608, 9.767767, 7.820565], [7.815145, 0.000854, 0.003486], [7.815145, 1.958859, 1.961491], [9.749651, -0.008543, 1.970887], [9.749651, 1.968255, -0.005911], [7.810832, -9e-05, 3.921276], [7.807772, 1.960697, 5.8774], [9.763896, -9e-05, 5.87434], [9.736994, 1.967451, 3.948178], [7.807772, -0.000985, 7.811877], [7.810832, 1.959803, 9.768001], [9.736994, -0.007739, 9.741098], [9.763896, 1.959803, 7.814936], [7.810832, 3.918644, 0.002542], [7.807772, 5.874768, 1.963329], [9.736994, 3.945546, 1.970083], [9.763896, 5.871708, 0.002542], [7.807814, 3.919905, 3.922537], [7.814367, 5.868173, 5.870805], [9.762635, 3.919905, 5.877358], [9.762635, 5.874726, 3.922537], [7.81646, 3.916246, 7.820565], [7.81646, 5.86608, 9.770399], [9.766476, 3.916064, 9.77058], [9.766294, 5.86608, 7.820565], [7.807772, 7.809244, 0.001647], [7.810832, 9.765369, 1.962435], [9.763896, 7.812304, 1.962435], [9.736994, 9.738466, -0.005107], [7.81646, 7.817932, 3.918878], [7.81646, 9.767767, 5.868712], [9.766294, 7.817932, 5.868712], [9.766476, 9.767948, 3.918696], [7.814367, 7.815839, 7.818471], [7.807814, 9.764107, 9.766739], [9.762635, 7.809286, 9.766739], [9.762635, 9.764107, 7.811918], [0.978384, 0.979856, 0.982488]]}, "relaxed_by_dft_angstrom": {"symbols": ["Pd", "Pd", "Pd", "Pd", "Pd", "Pd", "Pd", "Pd", "Pd", "Pd", "Pd", "Pd", "Pd", "Pd", "Pd", "Pd", "Pd", "Pd", "Pd", "Pd", "Pd", "Pd", "Pd", "Pd", "Pd", "Pd", "Pd", "Pd", "Pd", "Pd", "Pd", "Pd", "Pd", "Pd", "Pd", "Pd", "Pd", "Pd", "Pd", "Pd", "Pd", "Pd", "Pd", "Pd", "Pd", "Pd", "Pd", "Pd", "Pd", "Pd", "Pd", "Pd", "Pd", "Pd", "Pd", "Pd", "Pd", "Pd", "Pd", "Pd", "Pd", "Pd", "Pd", "Pd", "Pd", "Pd", "Pd", "Pd", "Pd", "Pd", "Pd", "Pd", "Pd", "Pd", "Pd", "Pd", "Pd", "Pd", "Pd", "Pd", "Pd", "Pd", "Pd", "Pd", "Pd", "Pd", "Pd", "Pd", "Pd", "Pd", "Pd", "Pd", "Pd", "Pd", "Pd", "Pd", "Pd", "Pd", "Pd", "Pd", "Pd", "Pd", "Pd", "Pd", "Pd", "Pd", "Pd", "Pd", "N"], "cell": [[11.7243, 0.0, 0.0], [0.0, 11.7243, 0.0], [0.0, 0.0, 11.7243]], "positions": [[-0.104659, -0.103186, -0.100554], [-0.104659, 2.062899, 2.065531], [2.061426, -0.103186, 2.065531], [2.061426, 2.062899, -0.100554], [-0.01116, -0.009688, 3.935747], [-0.000602, 1.958842, 5.869186], [1.957369, 0.000871, 5.869186], [1.967928, 1.9694, 3.935747], [-0.000602, 0.000871, 7.82009], [-0.01116, 1.9694, 9.753529], [1.967928, -0.009688, 9.753529], [1.957369, 1.958842, 7.82009], [-0.01116, 3.933115, -0.007056], [-0.000602, 5.866554, 1.961474], [1.967928, 3.933115, 1.972033], [1.957369, 5.866554, 0.003503], [-0.012197, 3.94978, 3.952413], [-0.003854, 5.876083, 5.878716], [1.958078, 3.919475, 5.874694], [1.958078, 5.872062, 3.922107], [-0.001311, 3.919475, 7.814583], [-0.001311, 5.872062, 9.767169], [1.968965, 3.94978, 9.736864], [1.960621, 5.876083, 7.810561], [-0.000602, 7.817458, 0.003503], [-0.01116, 9.750897, 1.972033], [1.957369, 7.817458, 1.961474], [1.967928, 9.750897, -0.007056], [-0.001311, 7.811951, 3.922107], [-0.001311, 9.764537, 5.874694], [1.960621, 7.807929, 5.878716], [1.968965, 9.734232, 3.952413], [-0.003854, 7.807929, 7.810561], [-0.012197, 9.734232, 9.736864], [1.958078, 7.811951, 9.767169], [1.958078, 9.764537, 7.814583], [3.931643, -0.009688, -0.007056], [3.931643, 1.9694, 1.972033], [5.865082, 0.000871, 1.961474], [5.865082, 1.958842, 0.003503], [3.948308, -0.010725, 3.952413], [3.918003, 1.959551, 5.874694], [5.874611, -0.002381, 5.878716], [5.870589, 1.959551, 3.922107], [3.918003, 0.000162, 7.814583], [3.948308, 1.970437, 9.736864], [5.870589, 0.000162, 9.767169], [5.874611, 1.962094, 7.810561], [3.948308, 3.94978, -0.008093], [3.918003, 5.872062, 1.962183], [5.870589, 3.919475, 1.962183], [5.874611, 5.876083, 0.000251], [3.914647, 3.91612, 3.918752], [3.915699, 5.865745, 5.868377], [5.864273, 3.917171, 5.868377], [5.864273, 5.865745, 3.919803], [3.918844, 3.920316, 7.811341], [3.918844, 5.875304, 9.766328], [5.873831, 3.920316, 9.766328], [5.867124, 5.868597, 7.818048], [3.918003, 7.811951, 0.002794], [3.948308, 9.734232, 1.973069], [5.874611, 7.807929, 1.964726], [5.870589, 9.764537, 0.002794], [3.918844, 7.808709, 3.922949], [3.918844, 9.763696, 5.877936], [5.867124, 7.815416, 5.871229], [5.873831, 9.763696, 3.922949], [3.915699, 7.818267, 7.820899], [3.914647, 9.767893, 9.770525], [5.864273, 7.818267, 9.769473], [5.864273, 9.766841, 7.820899], [7.815986, 0.000871, 0.003503], [7.815986, 1.958842, 1.961474], [9.749425, -0.009688, 1.972033], [9.749425, 1.9694, -0.007056], [7.810478, 0.000162, 3.922107], [7.806457, 1.962094, 5.878716], [9.763065, 0.000162, 5.874694], [9.73276, 1.970437, 3.952413], [7.806457, -0.002381, 7.810561], [7.810478, 1.959551, 9.767169], [9.73276, -0.010725, 9.736864], [9.763065, 1.959551, 7.814583], [7.810478, 3.919475, 0.002794], [7.806457, 5.876083, 1.964726], [9.73276, 3.94978, 1.973069], [9.763065, 5.872062, 0.002794], [7.807236, 3.920316, 3.922949], [7.813943, 5.868597, 5.871229], [9.762224, 3.920316, 5.877936], [9.762224, 5.875304, 3.922949], [7.816795, 3.917171, 7.820899], [7.816795, 5.865745, 9.769473], [9.76642, 3.91612, 9.770525], [9.765369, 5.865745, 7.820899], [7.806457, 7.807929, 0.000251], [7.810478, 9.764537, 1.962183], [9.763065, 7.811951, 1.962183], [9.73276, 9.734232, -0.008093], [7.816795, 7.818267, 3.919803], [7.816795, 9.766841, 5.868377], [9.765369, 7.818267, 5.868377], [9.76642, 9.767893, 3.918752], [7.813943, 7.815416, 7.818048], [7.807236, 9.763696, 9.766328], [9.762224, 7.808709, 9.766328], [9.762224, 9.763696, 7.811341], [0.978384, 0.979856, 0.982488]]}}, {"cell": "grain with one N", "site": "interstitial, 6 neighbours at 2.02 Å and the next at 3.44", "energy_from_the_grain_eV": 0.045, "k_mesh": [6, 6, 6], "energy_eV": -754842.3225024362, "stress_GPa": [[-1.255, -0.0, -0.0], [-0.0, -1.255, -0.0], [-0.0, -0.0, -1.255]], "total_site_moment_bohr_magnetons": 0.0, "start_made_by": "relaxation in the learned potential PET-OMat", "start_angstrom": {"symbols": ["Pd", "Pd", "Pd", "Pd", "Pd", "Pd", "Pd", "Pd", "Pd", "Pd", "Pd", "Pd", "Pd", "Pd", "Pd", "Pd", "Pd", "Pd", "Pd", "Pd", "Pd", "Pd", "Pd", "Pd", "Pd", "Pd", "Pd", "Pd", "Pd", "Pd", "Pd", "Pd", "Pd", "Pd", "Pd", "Pd", "Pd", "Pd", "Pd", "Pd", "Pd", "Pd", "Pd", "Pd", "Pd", "Pd", "Pd", "Pd", "Pd", "Pd", "Pd", "Pd", "Pd", "Pd", "Pd", "Pd", "Pd", "Pd", "Pd", "Pd", "Pd", "Pd", "Pd", "Pd", "Pd", "Pd", "Pd", "Pd", "Pd", "Pd", "Pd", "Pd", "Pd", "Pd", "Pd", "Pd", "Pd", "Pd", "Pd", "Pd", "Pd", "Pd", "Pd", "Pd", "Pd", "Pd", "Pd", "Pd", "Pd", "Pd", "Pd", "Pd", "Pd", "Pd", "Pd", "Pd", "Pd", "Pd", "Pd", "Pd", "Pd", "Pd", "Pd", "Pd", "Pd", "Pd", "Pd", "Pd", "N"], "cell": [[11.7243, 0.0, 0.0], [0.0, 11.7243, 0.0], [0.0, 0.0, 11.7243]], "positions": [[-0.06105, 0.002831, 0.005463], [-0.026171, 1.984411, 1.987043], [1.955409, 0.002831, 2.021922], [1.955409, 2.01929, 0.005463], [-0.009542, 0.002831, 3.92501], [-0.002618, 1.960858, 5.867613], [1.955409, 0.002831, 5.867613], [1.955409, 1.967782, 3.92501], [-0.009542, 0.002831, 7.810216], [-0.026171, 1.984411, 9.748183], [1.955409, 0.002831, 9.713304], [1.955409, 1.967782, 7.810216], [-0.009542, 3.922378, 0.005463], [-0.002618, 5.864981, 1.96349], [1.955409, 3.922378, 1.970414], [1.955409, 5.864981, 0.005463], [-0.002716, 3.919956, 3.922588], [-0.001959, 5.864981, 5.867613], [1.955409, 3.918054, 5.867613], [1.955409, 5.864981, 3.920686], [-0.002716, 3.919956, 7.812638], [-0.002618, 5.864981, 9.771736], [1.955409, 3.922378, 9.764812], [1.955409, 5.864981, 7.814541], [-0.009542, 7.807584, 0.005463], [-0.026171, 9.745551, 1.987043], [1.955409, 7.807584, 1.970414], [1.955409, 9.710672, 0.005463], [-0.002716, 7.810006, 3.922588], [-0.002618, 9.769104, 5.867613], [1.955409, 7.811908, 5.867613], [1.955409, 9.76218, 3.92501], [-0.002716, 7.810006, 7.812638], [-0.026171, 9.745551, 9.748183], [1.955409, 7.807584, 9.764812], [1.955409, 9.76218, 7.810216], [3.971868, 0.002831, 0.005463], [3.936989, 1.984411, 1.987043], [5.874956, 0.002831, 1.970414], [5.874956, 1.967782, 0.005463], [3.92036, 0.002831, 3.92501], [3.913436, 1.960858, 5.867613], [5.870631, 0.002831, 5.867613], [5.872534, 1.960956, 3.922588], [3.92036, 0.002831, 7.810216], [3.936989, 1.984411, 9.748183], [5.874956, 0.002831, 9.764812], [5.872534, 1.960956, 7.812638], [3.92036, 3.922378, 0.005463], [3.913436, 5.864981, 1.96349], [5.872534, 3.919956, 1.963588], [5.870631, 5.864981, 0.005463], [3.913534, 3.919956, 3.922588], [3.912776, 5.864981, 5.867613], [5.867217, 3.914639, 5.867613], [5.867217, 5.864981, 3.917271], [3.913534, 3.919956, 7.812638], [3.913436, 5.864981, 9.771736], [5.872534, 3.919956, 9.771638], [5.867217, 5.864981, 7.817955], [3.92036, 7.807584, 0.005463], [3.936989, 9.745551, 1.987043], [5.872534, 7.810006, 1.963588], [5.874956, 9.76218, 0.005463], [3.913534, 7.810006, 3.922588], [3.913436, 9.769104, 5.867613], [5.867217, 7.815323, 5.867613], [5.872534, 9.769006, 3.922588], [3.913534, 7.810006, 7.812638], [3.936989, 9.745551, 9.748183], [5.872534, 7.810006, 9.771638], [5.872534, 9.769006, 7.812638], [7.817559, 0.002831, 0.005463], [7.817559, 1.960858, 1.96349], [9.760162, 0.002831, 1.970414], [9.760162, 1.967782, 0.005463], [7.817559, 0.002831, 3.920686], [7.817559, 1.960199, 5.867613], [9.764486, 0.002831, 5.867613], [9.762584, 1.960956, 3.922588], [7.817559, 0.002831, 7.814541], [7.817559, 1.960858, 9.771736], [9.760162, 0.002831, 9.764812], [9.762584, 1.960956, 7.812638], [7.817559, 3.918054, 0.005463], [7.817559, 5.864981, 1.962831], [9.762584, 3.919956, 1.963588], [9.764486, 5.864981, 0.005463], [7.817559, 3.914639, 3.917271], [7.817559, 5.864981, 5.867613], [9.767901, 3.914639, 5.867613], [9.767901, 5.864981, 3.917271], [7.817559, 3.914639, 7.817955], [7.817559, 5.864981, 9.772396], [9.762584, 3.919956, 9.771638], [9.767901, 5.864981, 7.817955], [7.817559, 7.811908, 0.005463], [7.817559, 9.769104, 1.96349], [9.762584, 7.810006, 1.963588], [9.760162, 9.76218, 0.005463], [7.817559, 7.815323, 3.917271], [7.817559, 9.769763, 5.867613], [9.767901, 7.815323, 5.867613], [9.762584, 9.769006, 3.922588], [7.817559, 7.815323, 7.817955], [7.817559, 9.769104, 9.771736], [9.762584, 7.810006, 9.771638], [9.762584, 9.769006, 7.812638], [1.955409, 0.002831, 0.005463]]}, "relaxed_by_dft_angstrom": {"symbols": ["Pd", "Pd", "Pd", "Pd", "Pd", "Pd", "Pd", "Pd", "Pd", "Pd", "Pd", "Pd", "Pd", "Pd", "Pd", "Pd", "Pd", "Pd", "Pd", "Pd", "Pd", "Pd", "Pd", "Pd", "Pd", "Pd", "Pd", "Pd", "Pd", "Pd", "Pd", "Pd", "Pd", "Pd", "Pd", "Pd", "Pd", "Pd", "Pd", "Pd", "Pd", "Pd", "Pd", "Pd", "Pd", "Pd", "Pd", "Pd", "Pd", "Pd", "Pd", "Pd", "Pd", "Pd", "Pd", "Pd", "Pd", "Pd", "Pd", "Pd", "Pd", "Pd", "Pd", "Pd", "Pd", "Pd", "Pd", "Pd", "Pd", "Pd", "Pd", "Pd", "Pd", "Pd", "Pd", "Pd", "Pd", "Pd", "Pd", "Pd", "Pd", "Pd", "Pd", "Pd", "Pd", "Pd", "Pd", "Pd", "Pd", "Pd", "Pd", "Pd", "Pd", "Pd", "Pd", "Pd", "Pd", "Pd", "Pd", "Pd", "Pd", "Pd", "Pd", "Pd", "Pd", "Pd", "Pd", "Pd", "N"], "cell": [[11.7243, 0.0, 0.0], [0.0, 11.7243, 0.0], [0.0, 0.0, 11.7243]], "positions": [[-0.067925, 0.002831, 0.005463], [-0.028827, 1.987067, 1.989699], [1.955409, 0.002831, 2.028797], [1.955409, 2.026165, 0.005463], [-0.012616, 0.002831, 3.929193], [-0.00339, 1.961629, 5.867613], [1.955409, 0.002831, 5.867613], [1.955409, 1.970856, 3.929193], [-0.012616, 0.002831, 7.806033], [-0.028827, 1.987067, 9.745527], [1.955409, 0.002831, 9.706429], [1.955409, 1.970856, 7.806033], [-0.012616, 3.926561, 0.005463], [-0.00339, 5.864981, 1.964262], [1.955409, 3.926561, 1.973488], [1.955409, 5.864981, 0.005463], [-0.003756, 3.920778, 3.92341], [-0.004222, 5.864981, 5.867613], [1.955409, 3.920924, 5.867613], [1.955409, 5.864981, 3.923556], [-0.003756, 3.920778, 7.811816], [-0.00339, 5.864981, 9.770965], [1.955409, 3.926561, 9.761738], [1.955409, 5.864981, 7.81167], [-0.012616, 7.803401, 0.005463], [-0.028827, 9.742895, 1.989699], [1.955409, 7.803401, 1.973488], [1.955409, 9.703797, 0.005463], [-0.003756, 7.809184, 3.92341], [-0.00339, 9.768333, 5.867613], [1.955409, 7.809038, 5.867613], [1.955409, 9.759106, 3.929193], [-0.003756, 7.809184, 7.811816], [-0.028827, 9.742895, 9.745527], [1.955409, 7.803401, 9.761738], [1.955409, 9.759106, 7.806033], [3.978743, 0.002831, 0.005463], [3.939645, 1.987067, 1.989699], [5.879139, 0.002831, 1.973488], [5.879139, 1.970856, 0.005463], [3.923434, 0.002831, 3.929193], [3.914207, 1.961629, 5.867613], [5.873502, 0.002831, 5.867613], [5.873356, 1.961996, 3.92341], [3.923434, 0.002831, 7.806033], [3.939645, 1.987067, 9.745527], [5.879139, 0.002831, 9.761738], [5.873356, 1.961996, 7.811816], [3.923434, 3.926561, 0.005463], [3.914207, 5.864981, 1.964262], [5.873356, 3.920778, 1.964628], [5.873502, 5.864981, 0.005463], [3.914574, 3.920778, 3.92341], [3.91504, 5.864981, 5.867613], [5.868042, 3.915464, 5.867613], [5.868042, 5.864981, 3.918096], [3.914574, 3.920778, 7.811816], [3.914207, 5.864981, 9.770965], [5.873356, 3.920778, 9.770598], [5.868042, 5.864981, 7.81713], [3.923434, 7.803401, 0.005463], [3.939645, 9.742895, 1.989699], [5.873356, 7.809184, 1.964628], [5.879139, 9.759106, 0.005463], [3.914574, 7.809184, 3.92341], [3.914207, 9.768333, 5.867613], [5.868042, 7.814498, 5.867613], [5.873356, 9.767966, 3.92341], [3.914574, 7.809184, 7.811816], [3.939645, 9.742895, 9.745527], [5.873356, 7.809184, 9.770598], [5.873356, 9.767966, 7.811816], [7.817559, 0.002831, 0.005463], [7.817559, 1.961629, 1.964262], [9.755979, 0.002831, 1.973488], [9.755979, 1.970856, 0.005463], [7.817559, 0.002831, 3.923556], [7.817559, 1.962462, 5.867613], [9.761616, 0.002831, 5.867613], [9.761762, 1.961996, 3.92341], [7.817559, 0.002831, 7.81167], [7.817559, 1.961629, 9.770965], [9.755979, 0.002831, 9.761738], [9.761762, 1.961996, 7.811816], [7.817559, 3.920924, 0.005463], [7.817559, 5.864981, 1.965094], [9.761762, 3.920778, 1.964628], [9.761616, 5.864981, 0.005463], [7.817559, 3.915464, 3.918096], [7.817559, 5.864981, 5.867613], [9.767076, 3.915464, 5.867613], [9.767076, 5.864981, 3.918096], [7.817559, 3.915464, 7.81713], [7.817559, 5.864981, 9.770132], [9.761762, 3.920778, 9.770598], [9.767076, 5.864981, 7.81713], [7.817559, 7.809038, 0.005463], [7.817559, 9.768333, 1.964262], [9.761762, 7.809184, 1.964628], [9.755979, 9.759106, 0.005463], [7.817559, 7.814498, 3.918096], [7.817559, 9.7675, 5.867613], [9.767076, 7.814498, 5.867613], [9.761762, 9.767966, 3.92341], [7.817559, 7.814498, 7.81713], [7.817559, 9.768333, 9.770965], [9.761762, 7.809184, 9.770598], [9.761762, 9.767966, 7.811816], [1.955409, 0.002831, 0.005463]]}}, {"cell": "clean Σ5(210) tilt boundary", "k_mesh": [4, 4, 2], "energy_eV": -614736.0621304845, "stress_GPa": [[2.4553, -0.009, 0.0613], [-0.009, 2.2455, 0.0176], [0.0613, 0.0176, -0.5007]], "total_site_moment_bohr_magnetons": 0.0, "start_made_by": "relaxation in the learned potential PET-OMat", "start_angstrom": {"symbols": ["Pd", "Pd", "Pd", "Pd", "Pd", "Pd", "Pd", "Pd", "Pd", "Pd", "Pd", "Pd", "Pd", "Pd", "Pd", "Pd", "Pd", "Pd", "Pd", "Pd", "Pd", "Pd", "Pd", "Pd", "Pd", "Pd", "Pd", "Pd", "Pd", "Pd", "Pd", "Pd", "Pd", "Pd", "Pd", "Pd", "Pd", "Pd", "Pd", "Pd", "Pd", "Pd", "Pd", "Pd", "Pd", "Pd", "Pd", "Pd", "Pd", "Pd", "Pd", "Pd", "Pd", "Pd", "Pd", "Pd", "Pd", "Pd", "Pd", "Pd", "Pd", "Pd", "Pd", "Pd", "Pd", "Pd", "Pd", "Pd", "Pd", "Pd", "Pd", "Pd", "Pd", "Pd", "Pd", "Pd", "Pd", "Pd", "Pd", "Pd", "Pd", "Pd", "Pd", "Pd", "Pd", "Pd", "Pd", "Pd"], "cell": [[7.8162, 0.0, 0.0], [0.0, 8.738777, 0.0], [-1.921483, 1.092347, 19.982565]], "positions": [[0.003328, 1.117722, 15.437052], [1.962753, 2.862383, 16.657819], [0.008077, 4.580934, 17.268816], [0.009167, 1.916829, 18.228467], [1.964155, 3.718393, 19.146506], [5.872721, 1.090583, 19.993841], [1.932519, 1.739813, 0.858611], [3.887507, 3.541377, 1.77665], [3.888597, 0.877273, 2.736301], [1.933921, 2.595823, 3.347298], [1.939297, 8.709873, 4.568064], [1.952086, 2.765202, 14.203869], [3.906492, 4.481781, 13.620165], [-0.002989, 1.815455, 12.638717], [1.949822, 3.610019, 11.7161], [1.949211, 0.979267, 10.899016], [-0.005713, 2.729103, 10.002558], [1.947464, 4.47894, 9.1061], [1.946852, 1.848188, 8.289016], [3.899663, 3.642751, 7.3664], [-0.009818, 0.976425, 6.384951], [1.944588, 2.693004, 5.801248], [1.957378, 5.48711, 15.437052], [3.916803, 7.231772, 16.657819], [1.962127, 8.950322, 17.268816], [1.963217, 6.286218, 18.228467], [3.918205, 8.087782, 19.146506], [0.010571, 5.459971, 19.993841], [3.886569, 6.109202, 0.858611], [5.841557, 7.910766, 1.77665], [5.842647, 5.246661, 2.736301], [3.887971, 6.965212, 3.347298], [3.893347, 4.340485, 4.568064], [3.906136, 7.134591, 14.203869], [5.860542, 8.85117, 13.620165], [1.951061, 6.184844, 12.638717], [3.903872, 7.979407, 11.7161], [3.903261, 5.348656, 10.899016], [1.948337, 7.098492, 10.002558], [3.901514, 8.848328, 9.1061], [3.900902, 6.217576, 8.289016], [5.853713, 8.01214, 7.3664], [1.944232, 5.345814, 6.384951], [3.898638, 7.062393, 5.801248], [3.911428, 1.117722, 15.437052], [5.870853, 2.862383, 16.657819], [3.916177, 4.580934, 17.268816], [3.917267, 1.916829, 18.228467], [5.872255, 3.718393, 19.146506], [1.964621, 1.090583, 19.993841], [5.840619, 1.739813, 0.858611], [-0.020593, 3.541377, 1.77665], [-0.019503, 0.877273, 2.736301], [5.842021, 2.595823, 3.347298], [5.847397, 8.709873, 4.568064], [5.860186, 2.765202, 14.203869], [-0.001608, 4.481781, 13.620165], [3.905111, 1.815455, 12.638717], [5.857922, 3.610019, 11.7161], [5.857311, 0.979267, 10.899016], [3.902387, 2.729103, 10.002558], [5.855564, 4.47894, 9.1061], [5.854952, 1.848188, 8.289016], [-0.008437, 3.642751, 7.3664], [3.898282, 0.976425, 6.384951], [5.852688, 2.693004, 5.801248], [5.865478, 5.48711, 15.437052], [0.008703, 7.231772, 16.657819], [5.870227, 8.950322, 17.268816], [5.871317, 6.286218, 18.228467], [0.010105, 8.087782, 19.146506], [3.918671, 5.459971, 19.993841], [-0.021531, 6.109202, 0.858611], [1.933457, 7.910766, 1.77665], [1.934547, 5.246661, 2.736301], [-0.020129, 6.965212, 3.347298], [-0.014753, 4.340485, 4.568064], [-0.001964, 7.134591, 14.203869], [1.952442, 8.85117, 13.620165], [5.859161, 6.184844, 12.638717], [-0.004228, 7.979407, 11.7161], [-0.004839, 5.348656, 10.899016], [5.856437, 7.098492, 10.002558], [-0.006586, 8.848328, 9.1061], [-0.007198, 6.217576, 8.289016], [1.945613, 8.01214, 7.3664], [5.852332, 5.345814, 6.384951], [-0.009462, 7.062393, 5.801248]]}, "relaxed_by_dft_angstrom": {"symbols": ["Pd", "Pd", "Pd", "Pd", "Pd", "Pd", "Pd", "Pd", "Pd", "Pd", "Pd", "Pd", "Pd", "Pd", "Pd", "Pd", "Pd", "Pd", "Pd", "Pd", "Pd", "Pd", "Pd", "Pd", "Pd", "Pd", "Pd", "Pd", "Pd", "Pd", "Pd", "Pd", "Pd", "Pd", "Pd", "Pd", "Pd", "Pd", "Pd", "Pd", "Pd", "Pd", "Pd", "Pd", "Pd", "Pd", "Pd", "Pd", "Pd", "Pd", "Pd", "Pd", "Pd", "Pd", "Pd", "Pd", "Pd", "Pd", "Pd", "Pd", "Pd", "Pd", "Pd", "Pd", "Pd", "Pd", "Pd", "Pd", "Pd", "Pd", "Pd", "Pd", "Pd", "Pd", "Pd", "Pd", "Pd", "Pd", "Pd", "Pd", "Pd", "Pd", "Pd", "Pd", "Pd", "Pd", "Pd", "Pd"], "cell": [[7.8162, 0.0, 0.0], [0.0, 8.738777, 0.0], [-1.921483, 1.092347, 19.982565]], "positions": [[0.003328, 1.117722, 15.437052], [1.962753, 2.862383, 16.657819], [0.008077, 4.580934, 17.268816], [0.009167, 1.916829, 18.228467], [1.964155, 3.718393, 19.146506], [5.872721, 1.090583, 19.993841], [1.932519, 1.739813, 0.858611], [3.887507, 3.541377, 1.77665], [3.888597, 0.877273, 2.736301], [1.933921, 2.595823, 3.347298], [1.939297, 8.709873, 4.568064], [1.952086, 2.765202, 14.203869], [3.906492, 4.481781, 13.620165], [-0.002989, 1.815455, 12.638717], [1.949822, 3.610019, 11.7161], [1.949211, 0.979267, 10.899016], [-0.005713, 2.729103, 10.002558], [1.947464, 4.47894, 9.1061], [1.946852, 1.848188, 8.289016], [3.899663, 3.642751, 7.3664], [-0.009818, 0.976425, 6.384951], [1.944588, 2.693004, 5.801248], [1.957378, 5.48711, 15.437052], [3.916803, 7.231772, 16.657819], [1.962127, 8.950322, 17.268816], [1.963217, 6.286218, 18.228467], [3.918205, 8.087782, 19.146506], [0.010571, 5.459971, 19.993841], [3.886569, 6.109202, 0.858611], [5.841557, 7.910766, 1.77665], [5.842647, 5.246661, 2.736301], [3.887971, 6.965212, 3.347298], [3.893347, 4.340485, 4.568064], [3.906136, 7.134591, 14.203869], [5.860542, 8.85117, 13.620165], [1.951061, 6.184844, 12.638717], [3.903872, 7.979407, 11.7161], [3.903261, 5.348656, 10.899016], [1.948337, 7.098492, 10.002558], [3.901514, 8.848328, 9.1061], [3.900902, 6.217576, 8.289016], [5.853713, 8.01214, 7.3664], [1.944232, 5.345814, 6.384951], [3.898638, 7.062393, 5.801248], [3.911428, 1.117722, 15.437052], [5.870853, 2.862383, 16.657819], [3.916177, 4.580934, 17.268816], [3.917267, 1.916829, 18.228467], [5.872255, 3.718393, 19.146506], [1.964621, 1.090583, 19.993841], [5.840619, 1.739813, 0.858611], [-0.020593, 3.541377, 1.77665], [-0.019503, 0.877273, 2.736301], [5.842021, 2.595823, 3.347298], [5.847397, 8.709873, 4.568064], [5.860186, 2.765202, 14.203869], [-0.001608, 4.481781, 13.620165], [3.905111, 1.815455, 12.638717], [5.857922, 3.610019, 11.7161], [5.857311, 0.979267, 10.899016], [3.902387, 2.729103, 10.002558], [5.855564, 4.47894, 9.1061], [5.854952, 1.848188, 8.289016], [-0.008437, 3.642751, 7.3664], [3.898282, 0.976425, 6.384951], [5.852688, 2.693004, 5.801248], [5.865478, 5.48711, 15.437052], [0.008703, 7.231772, 16.657819], [5.870227, 8.950322, 17.268816], [5.871317, 6.286218, 18.228467], [0.010105, 8.087782, 19.146506], [3.918671, 5.459971, 19.993841], [-0.021531, 6.109202, 0.858611], [1.933457, 7.910766, 1.77665], [1.934547, 5.246661, 2.736301], [-0.020129, 6.965212, 3.347298], [-0.014753, 4.340485, 4.568064], [-0.001964, 7.134591, 14.203869], [1.952442, 8.85117, 13.620165], [5.859161, 6.184844, 12.638717], [-0.004228, 7.979407, 11.7161], [-0.004839, 5.348656, 10.899016], [5.856437, 7.098492, 10.002558], [-0.006586, 8.848328, 9.1061], [-0.007198, 6.217576, 8.289016], [1.945613, 8.01214, 7.3664], [5.852332, 5.345814, 6.384951], [-0.009462, 7.062393, 5.801248]]}}, {"cell": "Σ5(210) tilt boundary with one N", "site": "interstitial, 6 neighbours at 2.05–2.10 Å and the next at 3.51", "energy_from_the_grain_eV": -0.595, "k_mesh": [4, 4, 2], "energy_eV": -615120.2306216416, "stress_GPa": [[1.5258, -0.0054, 0.0561], [-0.0054, 1.3197, -0.0176], [0.0561, -0.0176, -1.319]], "total_site_moment_bohr_magnetons": 0.0, "start_made_by": "relaxation in the learned potential PET-OMat", "start_angstrom": {"symbols": ["Pd", "Pd", "Pd", "Pd", "Pd", "Pd", "Pd", "Pd", "Pd", "Pd", "Pd", "Pd", "Pd", "Pd", "Pd", "Pd", "Pd", "Pd", "Pd", "Pd", "Pd", "Pd", "Pd", "Pd", "Pd", "Pd", "Pd", "Pd", "Pd", "Pd", "Pd", "Pd", "Pd", "Pd", "Pd", "Pd", "Pd", "Pd", "Pd", "Pd", "Pd", "Pd", "Pd", "Pd", "Pd", "Pd", "Pd", "Pd", "Pd", "Pd", "Pd", "Pd", "Pd", "Pd", "Pd", "Pd", "Pd", "Pd", "Pd", "Pd", "Pd", "Pd", "Pd", "Pd", "Pd", "Pd", "Pd", "Pd", "Pd", "Pd", "Pd", "Pd", "Pd", "Pd", "Pd", "Pd", "Pd", "Pd", "Pd", "Pd", "Pd", "Pd", "Pd", "Pd", "Pd", "Pd", "Pd", "Pd", "N"], "cell": [[7.8162, 0.0, 0.0], [0.0, 8.738777, 0.0], [-1.921483, 1.092347, 19.982565]], "positions": [[-0.069001, 1.079181, 15.439063], [1.961624, 2.851518, 16.711103], [-0.003987, 4.534256, 17.312563], [-0.01469, 1.876052, 18.281018], [1.963961, 3.673652, 19.183685], [5.873084, 1.030325, 20.029503], [1.935401, 1.693584, 0.890423], [3.887217, 3.499627, 1.805656], [3.888192, 0.834862, 2.750297], [1.933015, 2.555125, 3.367467], [1.939652, 8.709095, 4.574094], [1.951058, 2.840096, 14.170008], [3.918011, 4.521662, 13.57747], [-0.023941, 1.863937, 12.600839], [1.950124, 3.65284, 11.694075], [1.950028, 1.016371, 10.906244], [-0.002874, 2.772717, 9.985803], [1.947918, 4.526241, 9.088259], [1.947628, 1.890359, 8.288441], [3.899759, 3.693929, 7.363429], [-0.009153, 1.026942, 6.381467], [1.944137, 2.741814, 5.811036], [1.957081, 5.471808, 15.442369], [3.953746, 7.142265, 16.670343], [1.959523, 8.876946, 17.224311], [1.962319, 6.23995, 18.238979], [3.903974, 8.03596, 19.155794], [0.01377, 5.413436, 20.023575], [3.886532, 6.06002, 0.87913], [5.836657, 7.862725, 1.789022], [5.841643, 5.206172, 2.753458], [3.88784, 6.924337, 3.361582], [3.893948, 4.338702, 4.576703], [3.94356, 7.129735, 14.21033], [5.860803, 8.880649, 13.579589], [1.951699, 6.227391, 12.643875], [3.890748, 8.015655, 11.723135], [3.900643, 5.391198, 10.880683], [1.949063, 7.138829, 9.999005], [3.89796, 8.889733, 9.107267], [3.899698, 6.263877, 8.282913], [5.854474, 8.061063, 7.370581], [1.944388, 5.399478, 6.365914], [3.899526, 7.116525, 5.80678], [3.98417, 1.080262, 15.44053], [5.869821, 2.819784, 16.677782], [3.92677, 4.534741, 17.312592], [3.939335, 1.875746, 18.280945], [5.872122, 3.670012, 19.184672], [1.964256, 1.037962, 19.998242], [5.837839, 1.693336, 0.890012], [-0.021046, 3.499543, 1.802782], [-0.019489, 0.834228, 2.751566], [5.842235, 2.554537, 3.367201], [5.846854, 8.710171, 4.574732], [5.860874, 2.807392, 14.198655], [-0.012916, 4.522507, 13.57661], [3.926693, 1.864027, 12.601235], [5.858592, 3.649786, 11.692617], [5.858163, 1.007063, 10.876107], [3.901194, 2.772906, 9.985917], [5.856468, 4.526473, 9.090797], [5.855522, 1.890847, 8.286417], [-0.007648, 3.694058, 7.363055], [3.898384, 1.027155, 6.381618], [5.852725, 2.742615, 5.811264], [5.865203, 5.429394, 15.441786], [-0.031664, 7.141231, 16.669904], [5.869507, 8.893856, 17.30895], [5.870464, 6.236755, 18.277732], [0.023722, 8.0358, 19.155733], [3.915534, 5.413316, 20.023217], [-0.021587, 6.062319, 0.881668], [1.937668, 7.862502, 1.78932], [1.935046, 5.206307, 2.754182], [-0.020716, 6.925891, 3.358702], [-0.015594, 4.339717, 4.574709], [-0.039097, 7.130145, 14.210036], [1.953277, 8.862599, 13.667092], [5.859573, 6.225167, 12.605086], [0.010611, 8.015625, 11.723189], [-0.00086, 5.391402, 10.880441], [5.857285, 7.140376, 9.993602], [-0.001415, 8.889941, 9.107344], [-0.004672, 6.264132, 8.282204], [1.945793, 8.06026, 7.367906], [5.85289, 5.399175, 6.371003], [-0.010805, 7.11656, 5.804684], [1.957208, 1.207516, 15.444307]]}, "relaxed_by_dft_angstrom": {"symbols": ["Pd", "Pd", "Pd", "Pd", "Pd", "Pd", "Pd", "Pd", "Pd", "Pd", "Pd", "Pd", "Pd", "Pd", "Pd", "Pd", "Pd", "Pd", "Pd", "Pd", "Pd", "Pd", "Pd", "Pd", "Pd", "Pd", "Pd", "Pd", "Pd", "Pd", "Pd", "Pd", "Pd", "Pd", "Pd", "Pd", "Pd", "Pd", "Pd", "Pd", "Pd", "Pd", "Pd", "Pd", "Pd", "Pd", "Pd", "Pd", "Pd", "Pd", "Pd", "Pd", "Pd", "Pd", "Pd", "Pd", "Pd", "Pd", "Pd", "Pd", "Pd", "Pd", "Pd", "Pd", "Pd", "Pd", "Pd", "Pd", "Pd", "Pd", "Pd", "Pd", "Pd", "Pd", "Pd", "Pd", "Pd", "Pd", "Pd", "Pd", "Pd", "Pd", "Pd", "Pd", "Pd", "Pd", "Pd", "Pd", "N"], "cell": [[7.8162, 0.0, 0.0], [0.0, 8.738777, 0.0], [-1.921483, 1.092347, 19.982565]], "positions": [[-0.081737, 1.065983, 15.437418], [1.963122, 2.861642, 16.715641], [-0.007815, 4.53792, 17.317093], [-0.011833, 1.875322, 18.284913], [1.963947, 3.676181, 19.191069], [5.872252, 1.030787, 20.038214], [1.935604, 1.690922, 0.890497], [3.887498, 3.498194, 1.812134], [3.888907, 0.832326, 2.757769], [1.933063, 2.547229, 3.367091], [1.940921, 8.707807, 4.572587], [1.950485, 2.847315, 14.157545], [3.922465, 4.520167, 13.577764], [-0.024209, 1.856285, 12.595648], [1.949646, 3.648156, 11.681005], [1.949599, 1.004461, 10.900308], [-0.002461, 2.771922, 9.985417], [1.947714, 4.535301, 9.077933], [1.947644, 1.898648, 8.289672], [3.899053, 3.700497, 7.365751], [-0.008312, 1.032705, 6.364388], [1.946163, 2.74921, 5.813922], [1.956616, 5.468727, 15.442657], [3.94868, 7.148861, 16.671556], [1.960313, 8.882342, 17.238147], [1.96237, 6.238559, 18.243958], [3.904578, 8.034297, 19.163092], [0.012543, 5.413194, 20.029675], [3.885925, 6.054589, 0.882841], [5.836986, 7.859447, 1.794643], [5.841327, 5.201916, 2.767983], [3.887371, 6.92126, 3.361539], [3.89565, 4.336409, 4.577776], [3.938044, 7.130095, 14.205151], [5.859883, 8.874396, 13.569651], [1.950989, 6.218754, 12.639377], [3.890359, 8.006153, 11.712403], [3.90036, 5.383668, 10.879126], [1.948746, 7.13486, 9.993922], [3.897694, 8.897468, 9.099423], [3.899325, 6.271517, 8.281538], [5.854482, 8.070196, 7.370731], [1.944323, 5.404997, 6.348678], [3.901544, 7.122292, 5.809746], [3.995136, 1.066596, 15.439553], [5.869438, 2.822392, 16.677546], [3.930896, 4.538921, 17.317574], [3.937221, 1.87515, 18.286061], [5.872002, 3.669677, 19.186303], [1.964086, 1.03356, 20.010422], [5.837067, 1.691126, 0.890699], [-0.020729, 3.496625, 1.807409], [-0.019346, 0.830337, 2.759963], [5.842702, 2.54805, 3.367988], [5.847656, 8.710191, 4.57382], [5.860325, 2.807117, 14.196364], [-0.018588, 4.521397, 13.577289], [3.92576, 1.856498, 12.596466], [5.857938, 3.641119, 11.686407], [5.857368, 0.997567, 10.870819], [3.899896, 2.7718, 9.985652], [5.856404, 4.534649, 9.083792], [5.855973, 1.900562, 8.288132], [-0.006331, 3.699946, 7.36419], [3.898658, 1.031902, 6.365963], [5.852973, 2.749557, 5.816487], [5.864796, 5.430761, 15.442608], [-0.02493, 7.147597, 16.67133], [5.869676, 8.893353, 17.32709], [5.870728, 6.239613, 18.279949], [0.022066, 8.034329, 19.162999], [3.915982, 5.413357, 20.029496], [-0.021766, 6.059788, 0.886817], [1.937496, 7.859156, 1.794416], [1.936319, 5.201192, 2.769312], [-0.020219, 6.919994, 3.360032], [-0.015173, 4.335244, 4.574738], [-0.034505, 7.131708, 14.204799], [1.953686, 8.862086, 13.6618], [5.858996, 6.220671, 12.601233], [0.00967, 8.006312, 11.712239], [-0.001606, 5.383716, 10.879176], [5.85694, 7.137912, 9.98931], [-0.001659, 8.897854, 9.099018], [-0.004148, 6.271548, 8.280979], [1.946273, 8.068632, 7.36775], [5.853844, 5.403546, 6.357589], [-0.01039, 7.124089, 5.808297], [1.956644, 1.235601, 15.448158]]}}, {"cell": "Σ5(210) tilt boundary with one N", "site": "interstitial, 5 neighbours at 1.93–2.07 Å and the next at 3.18", "energy_from_the_grain_eV": -0.589, "k_mesh": [4, 4, 2], "energy_eV": -615120.2335205632, "stress_GPa": [[1.4698, 0.1604, 0.0629], [0.1604, 1.2585, 0.0056], [0.0629, 0.0056, -1.033]], "total_site_moment_bohr_magnetons": 0.0, "start_made_by": "relaxation in the learned potential PET-OMat", "start_angstrom": {"symbols": ["Pd", "Pd", "Pd", "Pd", "Pd", "Pd", "Pd", "Pd", "Pd", "Pd", "Pd", "Pd", "Pd", "Pd", "Pd", "Pd", "Pd", "Pd", "Pd", "Pd", "Pd", "Pd", "Pd", "Pd", "Pd", "Pd", "Pd", "Pd", "Pd", "Pd", "Pd", "Pd", "Pd", "Pd", "Pd", "Pd", "Pd", "Pd", "Pd", "Pd", "Pd", "Pd", "Pd", "Pd", "Pd", "Pd", "Pd", "Pd", "Pd", "Pd", "Pd", "Pd", "Pd", "Pd", "Pd", "Pd", "Pd", "Pd", "Pd", "Pd", "Pd", "Pd", "Pd", "Pd", "Pd", "Pd", "Pd", "Pd", "Pd", "Pd", "Pd", "Pd", "Pd", "Pd", "Pd", "Pd", "Pd", "Pd", "Pd", "Pd", "Pd", "Pd", "Pd", "Pd", "Pd", "Pd", "Pd", "Pd", "N"], "cell": [[7.8162, 0.0, 0.0], [0.0, 8.738777, 0.0], [-1.921483, 1.092347, 19.982565]], "positions": [[0.044787, 1.065608, 15.441335], [2.030974, 2.793861, 16.666233], [0.054115, 4.529395, 17.099709], [0.025624, 1.880329, 18.25101], [1.951539, 3.67236, 19.150635], [5.880325, 1.051381, 20.024961], [1.931997, 1.696794, 0.878056], [3.878781, 3.495343, 1.782829], [3.887262, 0.838924, 2.757635], [1.933605, 2.557217, 3.360908], [1.940798, 8.700113, 4.57843], [2.022171, 2.766979, 14.21278], [3.891584, 4.540338, 13.560654], [0.018927, 1.853357, 12.630593], [1.943831, 3.638488, 11.727541], [1.95035, 1.010147, 10.868731], [-0.000292, 2.760816, 9.997883], [1.945143, 4.507499, 9.111614], [1.948959, 1.880358, 8.280447], [3.90217, 3.67884, 7.369001], [-0.006738, 1.012278, 6.370761], [1.947972, 2.73168, 5.805665], [2.070954, 5.553199, 15.443642], [3.898083, 7.241487, 16.691571], [1.962543, 8.928118, 17.326], [1.947744, 6.250855, 18.250386], [3.918451, 8.04331, 19.192172], [0.008853, 5.401055, 19.967384], [3.874703, 6.061194, 0.87938], [5.84327, 7.870938, 1.802071], [5.840411, 5.205573, 2.738629], [3.888254, 6.924397, 3.363128], [3.894214, 4.33648, 4.571925], [3.89165, 7.221247, 14.18673], [5.877431, 8.880407, 13.585164], [1.943085, 6.225573, 12.632377], [3.909781, 8.010213, 11.687075], [3.903752, 5.379321, 10.889536], [1.944223, 7.124248, 9.997933], [3.907861, 8.880745, 9.09318], [3.903559, 6.246794, 8.294264], [5.857364, 8.0453, 7.366969], [1.946585, 5.380449, 6.385483], [3.901409, 7.093765, 5.81209], [3.927057, 1.070986, 15.441324], [5.826428, 2.783523, 16.700773], [3.896986, 4.566792, 17.335503], [3.930153, 1.864242, 18.277012], [5.877481, 3.683837, 19.172652], [1.960464, 1.047369, 20.038077], [5.838378, 1.699221, 0.883251], [-0.015475, 3.49916, 1.789123], [-0.020509, 0.840683, 2.759046], [5.838826, 2.56264, 3.358267], [5.847573, 8.703048, 4.576958], [5.829901, 2.767003, 14.177826], [0.054948, 4.507036, 13.789708], [3.923922, 1.840069, 12.607744], [5.867641, 3.649008, 11.704139], [5.870807, 1.013839, 10.880753], [3.905023, 2.761855, 9.991656], [5.864505, 4.510522, 9.106131], [5.859855, 1.882247, 8.281926], [-0.00517, 3.676104, 7.366047], [3.90052, 1.012161, 6.374335], [5.853725, 2.729951, 5.804613], [5.724655, 5.635503, 15.441437], [0.030653, 7.229994, 16.671484], [5.881718, 8.903436, 17.308797], [5.877151, 6.252582, 18.246195], [0.008084, 8.047462, 19.1754], [3.914327, 5.41721, 20.016551], [-0.012986, 6.061247, 0.879018], [1.928296, 7.870047, 1.80619], [1.934412, 5.204905, 2.742022], [-0.023057, 6.922124, 3.364855], [-0.014306, 4.334447, 4.571762], [0.025579, 7.205501, 14.209052], [1.956129, 8.902668, 13.565478], [5.868604, 6.22735, 12.638067], [-0.001472, 8.010305, 11.703444], [-0.001995, 5.36403, 10.93676], [5.867406, 7.123646, 9.998746], [-0.005832, 8.879635, 9.091374], [-0.003138, 6.243715, 8.296024], [1.948398, 8.044876, 7.368526], [5.855762, 5.379595, 6.384254], [-0.007054, 7.093245, 5.811675], [-1.006103, 4.055024, 15.445643]]}, "relaxed_by_dft_angstrom": {"symbols": ["Pd", "Pd", "Pd", "Pd", "Pd", "Pd", "Pd", "Pd", "Pd", "Pd", "Pd", "Pd", "Pd", "Pd", "Pd", "Pd", "Pd", "Pd", "Pd", "Pd", "Pd", "Pd", "Pd", "Pd", "Pd", "Pd", "Pd", "Pd", "Pd", "Pd", "Pd", "Pd", "Pd", "Pd", "Pd", "Pd", "Pd", "Pd", "Pd", "Pd", "Pd", "Pd", "Pd", "Pd", "Pd", "Pd", "Pd", "Pd", "Pd", "Pd", "Pd", "Pd", "Pd", "Pd", "Pd", "Pd", "Pd", "Pd", "Pd", "Pd", "Pd", "Pd", "Pd", "Pd", "Pd", "Pd", "Pd", "Pd", "Pd", "Pd", "Pd", "Pd", "Pd", "Pd", "Pd", "Pd", "Pd", "Pd", "Pd", "Pd", "Pd", "Pd", "Pd", "Pd", "Pd", "Pd", "Pd", "Pd", "N"], "cell": [[7.8162, 0.0, 0.0], [0.0, 8.738777, 0.0], [-1.921483, 1.092347, 19.982565]], "positions": [[0.040001, 1.058227, 15.443454], [2.016042, 2.797686, 16.665283], [0.051272, 4.537681, 17.138814], [0.02815, 1.880075, 18.258388], [1.958338, 3.67123, 19.154132], [5.881527, 1.052984, 20.026451], [1.9322, 1.696941, 0.878873], [3.880825, 3.49225, 1.78441], [3.890772, 0.835195, 2.769539], [1.936549, 2.551758, 3.361245], [1.941086, 8.698838, 4.578793], [2.005971, 2.768432, 14.205829], [3.889216, 4.534597, 13.569663], [0.017304, 1.849107, 12.623174], [1.948909, 3.631087, 11.71732], [1.950449, 1.001304, 10.86791], [-0.001187, 2.760714, 9.996943], [1.944419, 4.514958, 9.106735], [1.949603, 1.889369, 8.28228], [3.901609, 3.686807, 7.369353], [-0.007432, 1.017696, 6.357515], [1.949697, 2.736825, 5.810392], [2.060537, 5.544406, 15.446226], [3.886625, 7.244726, 16.689573], [1.960394, 8.932401, 17.329922], [1.956122, 6.251063, 18.256571], [3.919825, 8.048929, 19.192107], [0.009938, 5.399924, 19.972647], [3.876119, 6.057609, 0.878585], [5.843327, 7.867543, 1.804973], [5.842784, 5.201177, 2.748053], [3.8862, 6.917488, 3.363267], [3.895771, 4.336584, 4.570407], [3.87813, 7.221146, 14.184979], [5.871504, 8.872179, 13.58744], [1.947403, 6.221175, 12.626353], [3.910975, 8.007971, 11.682741], [3.903756, 5.370454, 10.88874], [1.943359, 7.122375, 9.999686], [3.906534, 8.888855, 9.088855], [3.903354, 6.255384, 8.296308], [5.859021, 8.051075, 7.371391], [1.946924, 5.386255, 6.372881], [3.901793, 7.101432, 5.816807], [3.933165, 1.077968, 15.441768], [5.837276, 2.775947, 16.69836], [3.899869, 4.561087, 17.329636], [3.930613, 1.866931, 18.272821], [5.873721, 3.686106, 19.172183], [1.961045, 1.045433, 20.044816], [5.841307, 1.695743, 0.884934], [-0.01441, 3.496378, 1.793004], [-0.018389, 0.835778, 2.770675], [5.840597, 2.556427, 3.358899], [5.849737, 8.696177, 4.577497], [5.838237, 2.764664, 14.174495], [0.054179, 4.514557, 13.759825], [3.925376, 1.836542, 12.611135], [5.862543, 3.646156, 11.698078], [5.871145, 1.008242, 10.88256], [3.905843, 2.759204, 9.990312], [5.863703, 4.517465, 9.09689], [5.861858, 1.889593, 8.282227], [-0.004134, 3.684191, 7.366192], [3.903055, 1.016164, 6.361412], [5.854383, 2.73727, 5.80915], [5.72604, 5.647918, 15.440787], [0.034421, 7.225636, 16.672795], [5.878135, 8.894989, 17.314449], [5.868414, 6.253843, 18.248056], [0.007487, 8.044049, 19.176823], [3.914628, 5.41563, 20.020473], [-0.013999, 6.058892, 0.878346], [1.930771, 7.870353, 1.807406], [1.935288, 5.198759, 2.747983], [-0.018126, 6.915593, 3.360599], [-0.012208, 4.332873, 4.570651], [0.026756, 7.203409, 14.203992], [1.952589, 8.905138, 13.567526], [5.859913, 6.224488, 12.636083], [-0.003779, 8.002195, 11.698307], [-0.003257, 5.356228, 10.934156], [5.867023, 7.122526, 9.998405], [-0.005248, 8.888046, 9.086423], [-0.002805, 6.250733, 8.296535], [1.946746, 8.052991, 7.370615], [5.856306, 5.385819, 6.369447], [-0.006435, 7.099628, 5.811916], [-0.988757, 4.064941, 15.450474]]}}, {"cell": "Σ5(210) tilt boundary with one N", "site": "interstitial, 4 neighbours at 1.90–1.91 Å and the next at 2.96", "energy_from_the_grain_eV": -0.568, "k_mesh": [4, 4, 2], "energy_eV": -615120.1856379192, "stress_GPa": [[1.0915, -0.032, -0.138], [-0.032, 0.9381, -0.0647], [-0.138, -0.0647, -1.7128]], "total_site_moment_bohr_magnetons": 0.0, "start_made_by": "relaxation in the learned potential PET-OMat", "start_angstrom": {"symbols": ["Pd", "Pd", "Pd", "Pd", "Pd", "Pd", "Pd", "Pd", "Pd", "Pd", "Pd", "Pd", "Pd", "Pd", "Pd", "Pd", "Pd", "Pd", "Pd", "Pd", "Pd", "Pd", "Pd", "Pd", "Pd", "Pd", "Pd", "Pd", "Pd", "Pd", "Pd", "Pd", "Pd", "Pd", "Pd", "Pd", "Pd", "Pd", "Pd", "Pd", "Pd", "Pd", "Pd", "Pd", "Pd", "Pd", "Pd", "Pd", "Pd", "Pd", "Pd", "Pd", "Pd", "Pd", "Pd", "Pd", "Pd", "Pd", "Pd", "Pd", "Pd", "Pd", "Pd", "Pd", "Pd", "Pd", "Pd", "Pd", "Pd", "Pd", "Pd", "Pd", "Pd", "Pd", "Pd", "Pd", "Pd", "Pd", "Pd", "Pd", "Pd", "Pd", "Pd", "Pd", "Pd", "Pd", "Pd", "Pd", "N"], "cell": [[7.8162, 0.0, 0.0], [0.0, 8.738777, 0.0], [-1.921483, 1.092347, 19.982565]], "positions": [[0.016331, 1.203998, 15.45704], [2.058481, 2.856914, 16.658296], [0.106731, 4.522717, 17.284354], [0.033702, 1.936398, 18.24682], [1.987699, 3.736622, 19.179623], [5.902559, 1.112322, 20.02787], [1.94827, 1.767664, 0.883873], [3.898374, 3.565925, 1.816635], [3.902475, 0.911442, 2.77403], [1.945814, 2.6255, 3.369246], [1.939233, 8.72392, 4.586474], [1.950106, 2.745886, 14.198376], [3.877116, 4.448333, 13.531717], [-0.019419, 1.784304, 12.636547], [1.922996, 3.569497, 11.693105], [1.928956, 0.948832, 10.89356], [-0.028767, 2.700474, 9.997192], [1.928153, 4.457921, 9.097567], [1.931008, 1.833039, 8.293686], [3.885383, 3.632055, 7.373405], [-0.021122, 0.973803, 6.390226], [1.931666, 2.689323, 5.817336], [2.017097, 5.453047, 15.411824], [3.872002, 7.268893, 16.654298], [2.024638, 9.030836, 17.348629], [1.987343, 6.328338, 18.278407], [3.931106, 8.123779, 19.188432], [0.038291, 5.48582, 20.03113], [3.902627, 6.135643, 0.897197], [5.863048, 7.941178, 1.808821], [5.859136, 5.279218, 2.771029], [3.906101, 6.998303, 3.366846], [3.894449, 4.353449, 4.587348], [3.873698, 7.128258, 14.176776], [5.869091, 8.810033, 13.620635], [1.938508, 6.15589, 12.601318], [3.880907, 7.953988, 11.694444], [3.878129, 5.322237, 10.862474], [1.928619, 7.079155, 9.983258], [3.884053, 8.831159, 9.099049], [3.883847, 6.203432, 8.280835], [5.838389, 8.006994, 7.363819], [1.933427, 5.341075, 6.38801], [3.885332, 7.060598, 5.811641], [3.922067, 1.076578, 15.43179], [5.854555, 2.865852, 16.667331], [3.915145, 4.618327, 17.331431], [3.960488, 1.968474, 18.300296], [5.89723, 3.749436, 19.173701], [1.985573, 1.126684, 20.049924], [5.868253, 1.768615, 0.903056], [0.001813, 3.571411, 1.803772], [-0.003114, 0.911056, 2.767665], [5.862179, 2.629389, 3.371674], [5.849223, 8.726407, 4.585565], [5.820787, 2.714758, 14.192518], [-0.014775, 4.428505, 13.568529], [3.881449, 1.76429, 12.632379], [5.838777, 3.575382, 11.701791], [5.838314, 0.949426, 10.897012], [3.884903, 2.700612, 10.002232], [5.838462, 4.459711, 9.100898], [5.836958, 1.832135, 8.294215], [-0.023433, 3.632618, 7.371294], [3.886076, 0.973839, 6.389302], [5.838431, 2.688883, 5.818728], [5.710771, 5.363221, 15.286456], [0.15294, 7.424637, 16.601424], [5.86467, 8.995679, 17.304482], [5.833147, 6.362942, 18.291481], [0.043317, 8.119761, 19.188058], [3.92898, 5.482739, 20.053235], [0.001017, 6.133965, 0.892981], [1.947186, 7.942546, 1.813045], [1.945562, 5.282142, 2.775598], [-0.00727, 7.003851, 3.376907], [-0.014223, 4.352137, 4.587286], [-0.010962, 7.057817, 14.144784], [1.908308, 8.828005, 13.630543], [5.823971, 6.166725, 12.584143], [-0.022575, 7.955931, 11.690693], [-0.023986, 5.322939, 10.879341], [5.838439, 7.081724, 9.979369], [-0.023597, 8.83154, 9.096804], [-0.02375, 6.201934, 8.286939], [1.932626, 8.006272, 7.365607], [5.839805, 5.341169, 6.38935], [-0.022343, 7.057247, 5.821001], [-1.010385, 5.932112, 16.716726]]}, "relaxed_by_dft_angstrom": {"symbols": ["Pd", "Pd", "Pd", "Pd", "Pd", "Pd", "Pd", "Pd", "Pd", "Pd", "Pd", "Pd", "Pd", "Pd", "Pd", "Pd", "Pd", "Pd", "Pd", "Pd", "Pd", "Pd", "Pd", "Pd", "Pd", "Pd", "Pd", "Pd", "Pd", "Pd", "Pd", "Pd", "Pd", "Pd", "Pd", "Pd", "Pd", "Pd", "Pd", "Pd", "Pd", "Pd", "Pd", "Pd", "Pd", "Pd", "Pd", "Pd", "Pd", "Pd", "Pd", "Pd", "Pd", "Pd", "Pd", "Pd", "Pd", "Pd", "Pd", "Pd", "Pd", "Pd", "Pd", "Pd", "Pd", "Pd", "Pd", "Pd", "Pd", "Pd", "Pd", "Pd", "Pd", "Pd", "Pd", "Pd", "Pd", "Pd", "Pd", "Pd", "Pd", "Pd", "Pd", "Pd", "Pd", "Pd", "Pd", "Pd", "N"], "cell": [[7.8162, 0.0, 0.0], [0.0, 8.738777, 0.0], [-1.921483, 1.092347, 19.982565]], "positions": [[0.019177, 1.211009, 15.460444], [2.061212, 2.857432, 16.663779], [0.117982, 4.52421, 17.281758], [0.038988, 1.936729, 18.252106], [1.992351, 3.737963, 19.18683], [5.904034, 1.113791, 20.02833], [1.947255, 1.770467, 0.887225], [3.898386, 3.565201, 1.824142], [3.904266, 0.907407, 2.781895], [1.945194, 2.620144, 3.371757], [1.941294, 8.719736, 4.585992], [1.947934, 2.741535, 14.19864], [3.870654, 4.442766, 13.531241], [-0.022358, 1.77622, 12.637408], [1.91779, 3.559283, 11.689004], [1.927349, 0.938462, 10.897143], [-0.032125, 2.697484, 9.9968], [1.928546, 4.465858, 9.094245], [1.930375, 1.839418, 8.2971], [3.885897, 3.638399, 7.375596], [-0.020614, 0.974822, 6.377142], [1.933663, 2.690505, 5.823947], [2.012632, 5.447353, 15.409271], [3.874236, 7.263148, 16.641494], [2.034039, 9.036237, 17.35115], [1.991633, 6.330071, 18.278578], [3.930213, 8.127814, 19.182279], [0.041735, 5.488247, 20.038072], [3.90418, 6.135061, 0.894058], [5.866078, 7.93912, 1.805661], [5.859856, 5.275377, 2.780713], [3.905857, 6.995292, 3.363433], [3.897186, 4.352462, 4.58966], [3.865919, 7.126647, 14.159648], [5.862289, 8.806315, 13.621701], [1.931079, 6.148364, 12.596778], [3.878399, 7.945135, 11.683338], [3.874992, 5.311153, 10.861022], [1.926111, 7.079174, 9.981952], [3.883326, 8.839738, 9.09318], [3.883927, 6.212174, 8.28238], [5.839525, 8.012112, 7.364102], [1.936034, 5.342492, 6.377452], [3.887569, 7.061011, 5.81398], [3.918681, 1.070308, 15.433451], [5.868526, 2.886146, 16.668312], [3.917233, 4.619111, 17.34067], [3.968301, 1.980197, 18.301983], [5.901007, 3.757525, 19.178975], [1.987163, 1.130169, 20.051874], [5.872588, 1.76995, 0.906128], [0.004212, 3.57272, 1.808749], [-0.003127, 0.907227, 2.784143], [5.862303, 2.624331, 3.372303], [5.850082, 8.720701, 4.585161], [5.816286, 2.70524, 14.192463], [-0.018507, 4.425554, 13.577394], [3.877494, 1.758122, 12.632227], [5.836402, 3.566123, 11.700333], [5.835437, 0.940233, 10.897757], [3.882645, 2.698664, 10.002853], [5.836871, 4.467179, 9.097997], [5.836964, 1.838168, 8.296658], [-0.021958, 3.638672, 7.375558], [3.88931, 0.975875, 6.375586], [5.840855, 2.694431, 5.824536], [5.695176, 5.364786, 15.264555], [0.153414, 7.438569, 16.603278], [5.861707, 9.003404, 17.296762], [5.832513, 6.369884, 18.28735], [0.04824, 8.121674, 19.19084], [3.927878, 5.48628, 20.064967], [0.000463, 6.134679, 0.891778], [1.947483, 7.942881, 1.811366], [1.946441, 5.278898, 2.786965], [-0.007521, 6.998889, 3.373289], [-0.014113, 4.350377, 4.592315], [-0.018552, 7.060567, 14.147796], [1.903548, 8.823433, 13.640913], [5.821342, 6.159361, 12.577264], [-0.026335, 7.947928, 11.685451], [-0.024988, 5.311225, 10.879289], [5.838498, 7.079535, 9.978707], [-0.024356, 8.839127, 9.09273], [-0.022708, 6.21009, 8.288515], [1.934076, 8.013093, 7.365507], [5.841786, 5.344814, 6.382031], [-0.018059, 7.057401, 5.823001], [-1.012174, 5.930752, 16.702349]]}}, {"cell": "Σ5(210) tilt boundary with one N", "site": "in place of one Pd, 1.4 Å from site 3, 4 neighbours at 1.93–1.94 Å and the next at 2.86", "energy_from_the_grain_eV": -0.278, "k_mesh": [4, 4, 2], "energy_eV": -608134.1726334956, "stress_GPa": [[2.7379, -0.1285, 0.0714], [-0.1285, 2.8619, -0.236], [0.0714, -0.236, 0.5808]], "total_site_moment_bohr_magnetons": 0.0, "start_made_by": "relaxation in the learned potential PET-OMat", "start_angstrom": {"symbols": ["Pd", "Pd", "Pd", "Pd", "Pd", "Pd", "Pd", "Pd", "Pd", "Pd", "Pd", "Pd", "N", "Pd", "Pd", "Pd", "Pd", "Pd", "Pd", "Pd", "Pd", "Pd", "Pd", "Pd", "Pd", "Pd", "Pd", "Pd", "Pd", "Pd", "Pd", "Pd", "Pd", "Pd", "Pd", "Pd", "Pd", "Pd", "Pd", "Pd", "Pd", "Pd", "Pd", "Pd", "Pd", "Pd", "Pd", "Pd", "Pd", "Pd", "Pd", "Pd", "Pd", "Pd", "Pd", "Pd", "Pd", "Pd", "Pd", "Pd", "Pd", "Pd", "Pd", "Pd", "Pd", "Pd", "Pd", "Pd", "Pd", "Pd", "Pd", "Pd", "Pd", "Pd", "Pd", "Pd", "Pd", "Pd", "Pd", "Pd", "Pd", "Pd", "Pd", "Pd", "Pd", "Pd", "Pd", "Pd"], "cell": [[7.8162, 0.0, 0.0], [0.0, 8.738777, 0.0], [-1.921483, 1.092347, 19.982565]], "positions": [[0.039704, 1.323829, 15.410239], [1.994245, 3.035888, 16.604808], [-0.011645, 4.771704, 17.225164], [-0.009361, 2.137061, 18.146902], [1.995422, 3.905527, 19.092668], [5.9138, 1.279048, 19.969915], [1.95849, 1.915314, 0.809875], [3.92162, 3.706257, 1.737289], [3.925033, 1.039921, 2.734587], [1.97122, 2.747699, 3.320223], [1.97663, 8.682356, 4.578724], [1.966105, 2.793817, 14.076014], [2.619287, 4.610579, 14.079434], [-0.028926, 1.683855, 12.655899], [1.980359, 3.345384, 11.566635], [1.984667, 0.74753, 10.91035], [-0.0154, 2.502496, 9.992169], [1.982121, 4.263521, 9.083245], [1.984231, 1.640592, 8.292445], [3.946077, 3.43082, 7.356393], [0.029382, 0.76897, 6.411407], [1.985329, 2.493438, 5.779488], [2.033105, 5.631432, 15.59037], [3.934959, 7.475871, 16.670296], [2.001579, 9.175826, 17.284916], [1.981231, 6.497852, 18.230503], [3.952625, 8.305025, 19.15859], [0.044667, 5.642693, 19.970175], [3.916484, 6.299517, 0.860136], [5.879254, 8.095023, 1.776903], [5.879734, 5.409111, 2.73878], [3.924934, 7.125236, 3.354459], [3.932381, 4.308475, 4.556337], [3.939142, 7.153452, 14.194216], [5.980849, 8.790659, 13.796386], [2.069142, 5.822619, 12.679266], [3.936653, 7.782143, 11.702783], [3.984506, 5.100859, 10.910008], [1.976092, 6.83945, 10.061178], [3.936788, 8.618157, 9.114662], [3.941532, 6.004299, 8.299574], [5.895649, 7.787203, 7.376763], [1.981791, 5.136384, 6.398372], [3.936294, 6.858049, 5.802802], [3.940184, 1.24276, 15.399146], [5.880629, 3.030422, 16.280134], [3.998213, 4.768718, 17.293764], [4.005535, 2.127015, 18.145217], [5.913684, 3.898669, 19.036693], [1.99905, 1.297528, 19.967519], [5.889589, 1.917253, 0.801203], [0.019979, 3.702803, 1.729328], [0.018411, 1.038304, 2.744129], [5.879941, 2.750043, 3.306142], [5.883795, 8.679064, 4.580698], [4.452441, 4.069716, 14.14195], [-0.517155, 4.014721, 14.153095], [4.003601, 1.608782, 12.680314], [5.876141, 3.37192, 11.848756], [5.901501, 0.748276, 10.923087], [3.984905, 2.488131, 10.002676], [5.898019, 4.256215, 9.124927], [5.893844, 1.625433, 8.268233], [0.02158, 3.430374, 7.347947], [3.934641, 0.768305, 6.411699], [5.888573, 2.491901, 5.761906], [5.87705, 5.865678, 15.599482], [0.084178, 7.500986, 16.581153], [5.909547, 9.173004, 17.211877], [5.927344, 6.545742, 18.260798], [0.051517, 8.304757, 19.121164], [3.958702, 5.6515, 19.977821], [0.023706, 6.298601, 0.866707], [1.970706, 8.090945, 1.770157], [1.971965, 5.406554, 2.745762], [0.018521, 7.124241, 3.356671], [0.019912, 4.306856, 4.552146], [0.057456, 6.862235, 14.153574], [1.910034, 8.795932, 13.705624], [5.8564, 6.001682, 12.688271], [0.053427, 7.780342, 11.748717], [-0.008255, 5.10218, 10.989193], [5.908753, 6.873054, 10.031769], [0.036374, 8.619213, 9.125954], [0.029194, 5.995476, 8.311788], [1.980674, 7.791211, 7.381585], [5.890445, 5.136751, 6.404268], [0.029682, 6.854342, 5.805205]]}, "relaxed_by_dft_angstrom": {"symbols": ["Pd", "Pd", "Pd", "Pd", "Pd", "Pd", "Pd", "Pd", "Pd", "Pd", "Pd", "Pd", "N", "Pd", "Pd", "Pd", "Pd", "Pd", "Pd", "Pd", "Pd", "Pd", "Pd", "Pd", "Pd", "Pd", "Pd", "Pd", "Pd", "Pd", "Pd", "Pd", "Pd", "Pd", "Pd", "Pd", "Pd", "Pd", "Pd", "Pd", "Pd", "Pd", "Pd", "Pd", "Pd", "Pd", "Pd", "Pd", "Pd", "Pd", "Pd", "Pd", "Pd", "Pd", "Pd", "Pd", "Pd", "Pd", "Pd", "Pd", "Pd", "Pd", "Pd", "Pd", "Pd", "Pd", "Pd", "Pd", "Pd", "Pd", "Pd", "Pd", "Pd", "Pd", "Pd", "Pd", "Pd", "Pd", "Pd", "Pd", "Pd", "Pd", "Pd", "Pd", "Pd", "Pd", "Pd", "Pd"], "cell": [[7.8162, 0.0, 0.0], [0.0, 8.738777, 0.0], [-1.921483, 1.092347, 19.982565]], "positions": [[0.043222, 1.316151, 15.416132], [2.000537, 3.031365, 16.602997], [-0.00987, 4.763084, 17.230505], [-0.009702, 2.132669, 18.152295], [1.99345, 3.903532, 19.095366], [5.914254, 1.28099, 19.976396], [1.955863, 1.922728, 0.810683], [3.920919, 3.716702, 1.735193], [3.927078, 1.050251, 2.739967], [1.972634, 2.755759, 3.320309], [1.979344, 8.676876, 4.581518], [1.960741, 2.765677, 14.075595], [2.583816, 4.598511, 14.071531], [-0.034236, 1.676706, 12.660608], [1.978956, 3.345153, 11.569014], [1.987558, 0.746403, 10.914375], [-0.019568, 2.501909, 9.995333], [1.983309, 4.265401, 9.079503], [1.983448, 1.643978, 8.294466], [3.947604, 3.43053, 7.352447], [0.028335, 0.763761, 6.400429], [1.985965, 2.484807, 5.785202], [2.032008, 5.631717, 15.602476], [3.941802, 7.477771, 16.663481], [2.000872, 9.171202, 17.297286], [1.981439, 6.492126, 18.228088], [3.952753, 8.302772, 19.158168], [0.043535, 5.649018, 19.974274], [3.91712, 6.307291, 0.858959], [5.883057, 8.102789, 1.7737], [5.87832, 5.41745, 2.750992], [3.926804, 7.137316, 3.350025], [3.933078, 4.303585, 4.557962], [3.934935, 7.118126, 14.182956], [5.97305, 8.784893, 13.816573], [2.058916, 5.827764, 12.660546], [3.944579, 7.785101, 11.697711], [3.983553, 5.09845, 10.90854], [1.978675, 6.8423, 10.056987], [3.93906, 8.624232, 9.106048], [3.94304, 6.006087, 8.297241], [5.89661, 7.787347, 7.372747], [1.982148, 5.133688, 6.389086], [3.933152, 6.851998, 5.802918], [3.937536, 1.23011, 15.407478], [5.876185, 3.027512, 16.270897], [3.99477, 4.76698, 17.300635], [4.006176, 2.125355, 18.152159], [5.914439, 3.896759, 19.03634], [1.999089, 1.301901, 19.97565], [5.892032, 1.92605, 0.802096], [0.022015, 3.713772, 1.730875], [0.018788, 1.047453, 2.758608], [5.881285, 2.760663, 3.305148], [5.884557, 8.671297, 4.581378], [4.443502, 4.091138, 14.133986], [-0.528543, 4.013538, 14.153412], [4.012335, 1.617144, 12.68859], [5.877128, 3.375423, 11.846265], [5.89887, 0.746984, 10.928225], [3.986904, 2.489631, 10.002953], [5.896966, 4.26104, 9.114653], [5.895288, 1.626503, 8.269166], [0.021758, 3.430495, 7.346945], [3.937885, 0.763826, 6.403017], [5.890986, 2.48531, 5.765015], [5.878871, 5.871348, 15.604825], [0.078827, 7.500066, 16.584895], [5.910843, 9.170805, 17.223099], [5.926833, 6.539048, 18.259406], [0.052616, 8.302242, 19.125652], [3.959125, 5.657015, 19.982045], [0.023271, 6.302645, 0.865522], [1.969352, 8.099143, 1.770336], [1.975445, 5.414467, 2.759926], [0.019465, 7.132056, 3.352572], [0.022882, 4.301296, 4.552236], [0.067787, 6.85472, 14.150915], [1.924248, 8.784533, 13.703199], [5.864264, 6.009017, 12.676619], [0.051527, 7.783852, 11.740201], [-0.007328, 5.099808, 10.977345], [5.908625, 6.87462, 10.027155], [0.036207, 8.624996, 9.120348], [0.029724, 5.998181, 8.309475], [1.981707, 7.794075, 7.381167], [5.891766, 5.135885, 6.387402], [0.034045, 6.847914, 5.805136]]}}, {"cell": "clean Σ9(221) tilt boundary", "k_mesh": [4, 4, 2], "energy_eV": -670623.1949823946, "stress_GPa": [[1.4037, -0.0, 0.0], [-0.0, 0.1951, 0.0384], [0.0, 0.0384, -0.5038]], "total_site_moment_bohr_magnetons": 0.0, "start_made_by": "relaxation in the learned potential PET-OMat", "start_angstrom": {"symbols": ["Pd", "Pd", "Pd", "Pd", "Pd", "Pd", "Pd", "Pd", "Pd", "Pd", "Pd", "Pd", "Pd", "Pd", "Pd", "Pd", "Pd", "Pd", "Pd", "Pd", "Pd", "Pd", "Pd", "Pd", "Pd", "Pd", "Pd", "Pd", "Pd", "Pd", "Pd", "Pd", "Pd", "Pd", "Pd", "Pd", "Pd", "Pd", "Pd", "Pd", "Pd", "Pd", "Pd", "Pd", "Pd", "Pd", "Pd", "Pd", "Pd", "Pd", "Pd", "Pd", "Pd", "Pd", "Pd", "Pd", "Pd", "Pd", "Pd", "Pd", "Pd", "Pd", "Pd", "Pd", "Pd", "Pd", "Pd", "Pd", "Pd", "Pd", "Pd", "Pd", "Pd", "Pd", "Pd", "Pd", "Pd", "Pd", "Pd", "Pd", "Pd", "Pd", "Pd", "Pd", "Pd", "Pd", "Pd", "Pd", "Pd", "Pd", "Pd", "Pd", "Pd", "Pd", "Pd", "Pd"], "cell": [[8.290332, -0.0, -0.0], [0.0, 8.290332, -0.0], [-0.0, -0.829033, 21.45435]], "positions": [[0.69527, 4.89909, 16.166344], [2.076992, 0.810396, 17.327598], [0.69527, 3.049759, 17.936848], [2.076992, 5.432188, 18.452861], [0.69527, -0.615009, 19.150473], [2.076992, 1.679706, 19.903802], [0.69527, 4.024888, 20.475578], [2.076992, 6.334565, 21.094363], [0.69527, 1.134048, 0.386601], [2.076992, 3.443725, 1.005386], [0.69527, 5.788907, 1.577162], [2.076992, 8.083622, 2.330491], [0.69527, 2.036425, 3.028103], [2.076992, 4.418855, 3.544117], [0.69527, 6.658217, 4.153366], [2.076992, 2.569524, 5.31462], [2.076992, 7.167087, 15.620691], [0.69527, 1.235042, 15.027738], [2.076992, 3.478372, 14.340976], [0.69527, 5.801239, 13.632337], [2.076992, -0.168265, 13.031997], [0.69527, 2.124905, 12.386437], [2.076992, 4.421318, 11.703993], [0.69527, 6.730437, 11.05559], [2.076992, 0.738176, 10.425375], [0.69527, 3.047296, 9.776971], [2.076992, 5.343708, 9.094527], [0.69527, 7.636878, 8.448967], [2.076992, 1.667375, 7.848627], [0.69527, 3.990242, 7.139988], [2.076992, 6.233572, 6.453226], [0.69527, 0.301526, 5.860273], [3.458714, 4.89909, 16.166344], [4.840436, 0.810396, 17.327598], [3.458714, 3.049759, 17.936848], [4.840436, 5.432188, 18.452861], [3.458714, -0.615009, 19.150473], [4.840436, 1.679706, 19.903802], [3.458714, 4.024888, 20.475578], [4.840436, 6.334565, 21.094363], [3.458714, 1.134048, 0.386601], [4.840436, 3.443725, 1.005386], [3.458714, 5.788907, 1.577162], [4.840436, 8.083622, 2.330491], [3.458714, 2.036425, 3.028103], [4.840436, 4.418855, 3.544117], [3.458714, 6.658217, 4.153366], [4.840436, 2.569524, 5.31462], [4.840436, 7.167087, 15.620691], [3.458714, 1.235042, 15.027738], [4.840436, 3.478372, 14.340976], [3.458714, 5.801239, 13.632337], [4.840436, -0.168265, 13.031997], [3.458714, 2.124905, 12.386437], [4.840436, 4.421318, 11.703993], [3.458714, 6.730437, 11.05559], [4.840436, 0.738176, 10.425375], [3.458714, 3.047296, 9.776971], [4.840436, 5.343708, 9.094527], [3.458714, 7.636878, 8.448967], [4.840436, 1.667375, 7.848627], [3.458714, 3.990242, 7.139988], [4.840436, 6.233572, 6.453226], [3.458714, 0.301526, 5.860273], [6.222158, 4.89909, 16.166344], [7.60388, 0.810396, 17.327598], [6.222158, 3.049759, 17.936848], [7.60388, 5.432188, 18.452861], [6.222158, -0.615009, 19.150473], [7.60388, 1.679706, 19.903802], [6.222158, 4.024888, 20.475578], [7.60388, 6.334565, 21.094363], [6.222158, 1.134048, 0.386601], [7.60388, 3.443725, 1.005386], [6.222158, 5.788907, 1.577162], [7.60388, 8.083622, 2.330491], [6.222158, 2.036425, 3.028103], [7.60388, 4.418855, 3.544117], [6.222158, 6.658217, 4.153366], [7.60388, 2.569524, 5.31462], [7.60388, 7.167087, 15.620691], [6.222158, 1.235042, 15.027738], [7.60388, 3.478372, 14.340976], [6.222158, 5.801239, 13.632337], [7.60388, -0.168265, 13.031997], [6.222158, 2.124905, 12.386437], [7.60388, 4.421318, 11.703993], [6.222158, 6.730437, 11.05559], [7.60388, 0.738176, 10.425375], [6.222158, 3.047296, 9.776971], [7.60388, 5.343708, 9.094527], [6.222158, 7.636878, 8.448967], [7.60388, 1.667375, 7.848627], [6.222158, 3.990242, 7.139988], [7.60388, 6.233572, 6.453226], [6.222158, 0.301526, 5.860273]]}, "relaxed_by_dft_angstrom": {"symbols": ["Pd", "Pd", "Pd", "Pd", "Pd", "Pd", "Pd", "Pd", "Pd", "Pd", "Pd", "Pd", "Pd", "Pd", "Pd", "Pd", "Pd", "Pd", "Pd", "Pd", "Pd", "Pd", "Pd", "Pd", "Pd", "Pd", "Pd", "Pd", "Pd", "Pd", "Pd", "Pd", "Pd", "Pd", "Pd", "Pd", "Pd", "Pd", "Pd", "Pd", "Pd", "Pd", "Pd", "Pd", "Pd", "Pd", "Pd", "Pd", "Pd", "Pd", "Pd", "Pd", "Pd", "Pd", "Pd", "Pd", "Pd", "Pd", "Pd", "Pd", "Pd", "Pd", "Pd", "Pd", "Pd", "Pd", "Pd", "Pd", "Pd", "Pd", "Pd", "Pd", "Pd", "Pd", "Pd", "Pd", "Pd", "Pd", "Pd", "Pd", "Pd", "Pd", "Pd", "Pd", "Pd", "Pd", "Pd", "Pd", "Pd", "Pd", "Pd", "Pd", "Pd", "Pd", "Pd", "Pd"], "cell": [[8.290332, 0.0, 0.0], [0.0, 8.290332, 0.0], [0.0, -0.829033, 21.45435]], "positions": [[0.69527, 4.89909, 16.166344], [2.076992, 0.810396, 17.327598], [0.69527, 3.049759, 17.936848], [2.076992, 5.432188, 18.452861], [0.69527, -0.615009, 19.150473], [2.076992, 1.679706, 19.903802], [0.69527, 4.024888, 20.475578], [2.076992, 6.334565, 21.094363], [0.69527, 1.134048, 0.386601], [2.076992, 3.443725, 1.005386], [0.69527, 5.788907, 1.577162], [2.076992, 8.083622, 2.330491], [0.69527, 2.036425, 3.028103], [2.076992, 4.418855, 3.544117], [0.69527, 6.658217, 4.153366], [2.076992, 2.569524, 5.31462], [2.076992, 7.167087, 15.620691], [0.69527, 1.235042, 15.027738], [2.076992, 3.478372, 14.340976], [0.69527, 5.801239, 13.632337], [2.076992, -0.168265, 13.031997], [0.69527, 2.124905, 12.386437], [2.076992, 4.421318, 11.703993], [0.69527, 6.730437, 11.05559], [2.076992, 0.738176, 10.425375], [0.69527, 3.047296, 9.776971], [2.076992, 5.343708, 9.094527], [0.69527, 7.636878, 8.448967], [2.076992, 1.667375, 7.848627], [0.69527, 3.990242, 7.139988], [2.076992, 6.233572, 6.453226], [0.69527, 0.301526, 5.860273], [3.458714, 4.89909, 16.166344], [4.840436, 0.810396, 17.327598], [3.458714, 3.049759, 17.936848], [4.840436, 5.432188, 18.452861], [3.458714, -0.615009, 19.150473], [4.840436, 1.679706, 19.903802], [3.458714, 4.024888, 20.475578], [4.840436, 6.334565, 21.094363], [3.458714, 1.134048, 0.386601], [4.840436, 3.443725, 1.005386], [3.458714, 5.788907, 1.577162], [4.840436, 8.083622, 2.330491], [3.458714, 2.036425, 3.028103], [4.840436, 4.418855, 3.544117], [3.458714, 6.658217, 4.153366], [4.840436, 2.569524, 5.31462], [4.840436, 7.167087, 15.620691], [3.458714, 1.235042, 15.027738], [4.840436, 3.478372, 14.340976], [3.458714, 5.801239, 13.632337], [4.840436, -0.168265, 13.031997], [3.458714, 2.124905, 12.386437], [4.840436, 4.421318, 11.703993], [3.458714, 6.730437, 11.05559], [4.840436, 0.738176, 10.425375], [3.458714, 3.047296, 9.776971], [4.840436, 5.343708, 9.094527], [3.458714, 7.636878, 8.448967], [4.840436, 1.667375, 7.848627], [3.458714, 3.990242, 7.139988], [4.840436, 6.233572, 6.453226], [3.458714, 0.301526, 5.860273], [6.222158, 4.89909, 16.166344], [7.60388, 0.810396, 17.327598], [6.222158, 3.049759, 17.936848], [7.60388, 5.432188, 18.452861], [6.222158, -0.615009, 19.150473], [7.60388, 1.679706, 19.903802], [6.222158, 4.024888, 20.475578], [7.60388, 6.334565, 21.094363], [6.222158, 1.134048, 0.386601], [7.60388, 3.443725, 1.005386], [6.222158, 5.788907, 1.577162], [7.60388, 8.083622, 2.330491], [6.222158, 2.036425, 3.028103], [7.60388, 4.418855, 3.544117], [6.222158, 6.658217, 4.153366], [7.60388, 2.569524, 5.31462], [7.60388, 7.167087, 15.620691], [6.222158, 1.235042, 15.027738], [7.60388, 3.478372, 14.340976], [6.222158, 5.801239, 13.632337], [7.60388, -0.168265, 13.031997], [6.222158, 2.124905, 12.386437], [7.60388, 4.421318, 11.703993], [6.222158, 6.730437, 11.05559], [7.60388, 0.738176, 10.425375], [6.222158, 3.047296, 9.776971], [7.60388, 5.343708, 9.094527], [6.222158, 7.636878, 8.448967], [7.60388, 1.667375, 7.848627], [6.222158, 3.990242, 7.139988], [7.60388, 6.233572, 6.453226], [6.222158, 0.301526, 5.860273]]}}, {"cell": "Σ9(221) tilt boundary with one N", "site": "interstitial, with like sites only 2.75 Å apart, 5 neighbours at 1.97–2.03 Å and the next at 3.37", "energy_from_the_grain_eV": -0.365, "k_mesh": [4, 4, 2], "energy_eV": -671007.1381154414, "stress_GPa": [[0.3134, -0.0, -0.0], [-0.0, -0.6948, -0.2171], [-0.0, -0.2171, -1.1885]], "total_site_moment_bohr_magnetons": 0.0, "start_made_by": "relaxation in the learned potential PET-OMat", "start_angstrom": {"symbols": ["Pd", "Pd", "Pd", "Pd", "Pd", "Pd", "Pd", "Pd", "Pd", "Pd", "Pd", "Pd", "Pd", "Pd", "Pd", "Pd", "Pd", "Pd", "Pd", "Pd", "Pd", "Pd", "Pd", "Pd", "Pd", "Pd", "Pd", "Pd", "Pd", "Pd", "Pd", "Pd", "Pd", "Pd", "Pd", "Pd", "Pd", "Pd", "Pd", "Pd", "Pd", "Pd", "Pd", "Pd", "Pd", "Pd", "Pd", "Pd", "Pd", "Pd", "Pd", "Pd", "Pd", "Pd", "Pd", "Pd", "Pd", "Pd", "Pd", "Pd", "Pd", "Pd", "Pd", "Pd", "Pd", "Pd", "Pd", "Pd", "Pd", "Pd", "Pd", "Pd", "Pd", "Pd", "Pd", "Pd", "Pd", "Pd", "Pd", "Pd", "Pd", "Pd", "Pd", "Pd", "Pd", "Pd", "Pd", "Pd", "Pd", "Pd", "Pd", "Pd", "Pd", "Pd", "Pd", "Pd", "N"], "cell": [[8.290332, 0.0, 0.0], [0.0, 8.290332, 0.0], [0.0, -0.829033, 21.45435]], "positions": [[0.698396, 4.907447, 16.169554], [2.08073, 0.784559, 17.345108], [0.69947, 3.02958, 17.917815], [2.08073, 5.408394, 18.451117], [0.697337, -0.649562, 19.158614], [2.08073, 1.645995, 19.898995], [0.699535, 3.989885, 20.459055], [2.08073, 6.296728, 21.090317], [0.700124, 1.078615, 0.40363], [2.08073, 3.384592, 0.98391], [0.703921, 5.750232, 1.558119], [2.08073, 8.017444, 2.358434], [0.726544, 1.992346, 3.066427], [2.08073, 4.371087, 3.486973], [0.728981, 6.559451, 4.216003], [2.08073, 2.649008, 5.360291], [2.08073, 7.175531, 15.623928], [0.698817, 1.264088, 15.051848], [2.08073, 3.501326, 14.346113], [0.698498, 5.828941, 13.641269], [2.08073, -0.129814, 13.05669], [0.697426, 2.157629, 12.39757], [2.08073, 4.45763, 11.722823], [0.698184, 6.783699, 11.084481], [2.08073, 0.786334, 10.445867], [0.697139, 3.088684, 9.793355], [2.08073, 5.406268, 9.1466], [0.700067, 7.708067, 8.473665], [2.08073, 1.713041, 7.856307], [0.706914, 4.061248, 7.202], [2.08073, 6.310324, 6.530409], [0.709788, 0.347558, 5.82422], [3.463063, 4.907447, 16.169554], [4.843428, 0.782466, 17.339682], [3.461989, 3.02958, 17.917815], [4.843081, 5.402486, 18.450476], [3.464122, -0.649562, 19.158614], [4.839707, 1.642696, 19.892574], [3.461924, 3.989885, 20.459055], [4.845301, 6.296917, 21.102247], [3.461335, 1.078615, 0.40363], [4.840369, 3.373739, 0.977717], [3.457538, 5.750232, 1.558119], [4.811073, 8.01709, 2.38447], [3.434915, 1.992346, 3.066427], [4.820884, 4.364589, 3.454968], [3.432478, 6.559451, 4.216003], [4.813226, 2.701784, 5.364432], [4.844118, 7.176299, 15.616557], [3.462642, 1.264088, 15.051848], [4.844836, 3.502603, 14.340607], [3.462961, 5.828941, 13.641269], [4.845139, -0.1279, 13.047321], [3.464033, 2.157629, 12.39757], [4.84571, 4.460493, 11.712126], [3.463275, 6.783699, 11.084481], [4.847847, 0.785683, 10.425453], [3.46432, 3.088684, 9.793355], [4.847837, 5.413747, 9.132153], [3.461392, 7.708067, 8.473665], [4.850967, 1.711533, 7.828097], [3.454545, 4.061248, 7.202], [4.829055, 6.313316, 6.517345], [3.451671, 0.347558, 5.82422], [6.225896, 4.91058, 16.166137], [7.608363, 0.782466, 17.339682], [6.225896, 3.026542, 17.908453], [7.60871, 5.402486, 18.450476], [6.225896, -0.655066, 19.150382], [7.612084, 1.642696, 19.892574], [6.225896, 3.982341, 20.444446], [7.60649, 6.296917, 21.102247], [6.225896, 1.084221, 0.37114], [7.611422, 3.373739, 0.977717], [6.225896, 5.712152, 1.528543], [7.640718, 8.01709, 2.38447], [6.225896, 2.020872, 3.079937], [7.630907, 4.364589, 3.454968], [6.225896, 6.452468, 4.213576], [7.638565, 2.701784, 5.364432], [7.607673, 7.176299, 15.616557], [6.225896, 1.264471, 15.047675], [7.606955, 3.502603, 14.340607], [6.225896, 5.830614, 13.636085], [7.606652, -0.1279, 13.047321], [6.225896, 2.159341, 12.388498], [7.606081, 4.460493, 11.712126], [6.225896, 6.788011, 11.071766], [7.603944, 0.785683, 10.425453], [6.225896, 3.092528, 9.775969], [7.603954, 5.413747, 9.132153], [6.225896, 7.718785, 8.413482], [7.600824, 1.711533, 7.828097], [6.225896, 4.072743, 7.172124], [7.622736, 6.313316, 6.517345], [6.225896, 0.391792, 5.690136], [6.225896, 0.109803, 3.690049]]}, "relaxed_by_dft_angstrom": {"symbols": ["Pd", "Pd", "Pd", "Pd", "Pd", "Pd", "Pd", "Pd", "Pd", "Pd", "Pd", "Pd", "Pd", "Pd", "Pd", "Pd", "Pd", "Pd", "Pd", "Pd", "Pd", "Pd", "Pd", "Pd", "Pd", "Pd", "Pd", "Pd", "Pd", "Pd", "Pd", "Pd", "Pd", "Pd", "Pd", "Pd", "Pd", "Pd", "Pd", "Pd", "Pd", "Pd", "Pd", "Pd", "Pd", "Pd", "Pd", "Pd", "Pd", "Pd", "Pd", "Pd", "Pd", "Pd", "Pd", "Pd", "Pd", "Pd", "Pd", "Pd", "Pd", "Pd", "Pd", "Pd", "Pd", "Pd", "Pd", "Pd", "Pd", "Pd", "Pd", "Pd", "Pd", "Pd", "Pd", "Pd", "Pd", "Pd", "Pd", "Pd", "Pd", "Pd", "Pd", "Pd", "Pd", "Pd", "Pd", "Pd", "Pd", "Pd", "Pd", "Pd", "Pd", "Pd", "Pd", "Pd", "N"], "cell": [[8.290332, 0.0, 0.0], [0.0, 8.290332, 0.0], [0.0, -0.829033, 21.45435]], "positions": [[0.697563, 4.913663, 16.169735], [2.08073, 0.768219, 17.349396], [0.698019, 3.019144, 17.906215], [2.08073, 5.392476, 18.45174], [0.698049, -0.65943, 19.159601], [2.08073, 1.649631, 19.894085], [0.699038, 3.986508, 20.456117], [2.08073, 6.291354, 21.093374], [0.703022, 1.083064, 0.39007], [2.08073, 3.38796, 0.984464], [0.703921, 5.749462, 1.557997], [2.08073, 8.022325, 2.337848], [0.729256, 1.997624, 3.065031], [2.08073, 4.378989, 3.494826], [0.73461, 6.580146, 4.207526], [2.08073, 2.643581, 5.361289], [2.08073, 7.17412, 15.614267], [0.698505, 1.262791, 15.05912], [2.08073, 3.502123, 14.353784], [0.698136, 5.831876, 13.637148], [2.08073, -0.129604, 13.053671], [0.697186, 2.160683, 12.407101], [2.08073, 4.456753, 11.731647], [0.699278, 6.778581, 11.076113], [2.08073, 0.789933, 10.459427], [0.697541, 3.087485, 9.79765], [2.08073, 5.396742, 9.143838], [0.699836, 7.704915, 8.483394], [2.08073, 1.712199, 7.86904], [0.706768, 4.057484, 7.203651], [2.08073, 6.306398, 6.530087], [0.711575, 0.346664, 5.846834], [3.463897, 4.913663, 16.169735], [4.844137, 0.766177, 17.342931], [3.46344, 3.019144, 17.906215], [4.84384, 5.386908, 18.451466], [3.463411, -0.65943, 19.159601], [4.840199, 1.641957, 19.890309], [3.462422, 3.986508, 20.456117], [4.844333, 6.296113, 21.101465], [3.458438, 1.083064, 0.39007], [4.840714, 3.382248, 0.974915], [3.457538, 5.749462, 1.557997], [4.80839, 8.033574, 2.383922], [3.432203, 1.997624, 3.065031], [4.821224, 4.367945, 3.460527], [3.42685, 6.580146, 4.207526], [4.806748, 2.693227, 5.364172], [4.84501, 7.17575, 15.604419], [3.462954, 1.262791, 15.05912], [4.844363, 3.50454, 14.343263], [3.463323, 5.831876, 13.637148], [4.845601, -0.125579, 13.039827], [3.464274, 2.160683, 12.407101], [4.846171, 4.462313, 11.714859], [3.462182, 6.778581, 11.076113], [4.848897, 0.790341, 10.432285], [3.463919, 3.087485, 9.79765], [4.845857, 5.408808, 9.125187], [3.461623, 7.704915, 8.483394], [4.850974, 1.71369, 7.839772], [3.454691, 4.057484, 7.203651], [4.828763, 6.315629, 6.505577], [3.449885, 0.346664, 5.846834], [6.225896, 4.913479, 16.164589], [7.607654, 0.766177, 17.342931], [6.225896, 3.016538, 17.899926], [7.607951, 5.386908, 18.451466], [6.225896, -0.665821, 19.151819], [7.611593, 1.641957, 19.890309], [6.225896, 3.979704, 20.443468], [7.607458, 6.296113, 21.101465], [6.225896, 1.090752, 0.363205], [7.611077, 3.382248, 0.974915], [6.225896, 5.72098, 1.525431], [7.643402, 8.033574, 2.383922], [6.225896, 2.036038, 3.077928], [7.630567, 4.367945, 3.460527], [6.225896, 6.45973, 4.200711], [7.645043, 2.693227, 5.364172], [7.606781, 7.17575, 15.604419], [6.225896, 1.263308, 15.052161], [7.607429, 3.50454, 14.343263], [6.225896, 5.833448, 13.629754], [7.606191, -0.125579, 13.039827], [6.225896, 2.165707, 12.393065], [7.60562, 4.462313, 11.714859], [6.225896, 6.785991, 11.05813], [7.602894, 0.790341, 10.432285], [6.225896, 3.097767, 9.771489], [7.605935, 5.408808, 9.125187], [6.225896, 7.713321, 8.419214], [7.600817, 1.71369, 7.839772], [6.225896, 4.074555, 7.165439], [7.623028, 6.315629, 6.505577], [6.225896, 0.393876, 5.719247], [6.225896, 0.120371, 3.705225]]}}, {"cell": "Σ9(221) tilt boundary with one N", "site": "interstitial, with like sites only 2.75 Å apart, 5 neighbours at 1.98–2.04 Å and the next at 3.34", "energy_from_the_grain_eV": -0.352, "k_mesh": [4, 4, 2], "energy_eV": -671007.12633097, "stress_GPa": [[0.3279, -0.0, -0.0], [-0.0, -0.7786, 0.4655], [-0.0, 0.4655, -1.1556]], "total_site_moment_bohr_magnetons": 0.0, "start_made_by": "relaxation in the learned potential PET-OMat", "start_angstrom": {"symbols": ["Pd", "Pd", "Pd", "Pd", "Pd", "Pd", "Pd", "Pd", "Pd", "Pd", "Pd", "Pd", "Pd", "Pd", "Pd", "Pd", "Pd", "Pd", "Pd", "Pd", "Pd", "Pd", "Pd", "Pd", "Pd", "Pd", "Pd", "Pd", "Pd", "Pd", "Pd", "Pd", "Pd", "Pd", "Pd", "Pd", "Pd", "Pd", "Pd", "Pd", "Pd", "Pd", "Pd", "Pd", "Pd", "Pd", "Pd", "Pd", "Pd", "Pd", "Pd", "Pd", "Pd", "Pd", "Pd", "Pd", "Pd", "Pd", "Pd", "Pd", "Pd", "Pd", "Pd", "Pd", "Pd", "Pd", "Pd", "Pd", "Pd", "Pd", "Pd", "Pd", "Pd", "Pd", "Pd", "Pd", "Pd", "Pd", "Pd", "Pd", "Pd", "Pd", "Pd", "Pd", "Pd", "Pd", "Pd", "Pd", "Pd", "Pd", "Pd", "Pd", "Pd", "Pd", "Pd", "Pd", "N"], "cell": [[8.290332, 0.0, 0.0], [0.0, 8.290332, 0.0], [0.0, -0.829033, 21.45435]], "positions": [[0.669483, 5.02677, 16.233983], [2.046738, 0.656403, 17.389103], [0.690674, 3.00184, 17.888952], [2.067258, 5.342847, 18.530221], [0.690361, -0.693215, 19.225008], [2.08893, 1.633381, 19.877935], [0.698082, 3.944976, 20.50024], [2.084791, 6.2585, 21.138705], [0.702011, 1.090422, 0.406907], [2.085495, 3.39191, 1.002171], [0.699515, 5.734551, 1.605283], [2.083331, 8.039411, 2.343384], [0.701338, 1.996806, 3.046321], [2.082234, 4.386912, 3.544236], [0.701395, 6.627104, 4.173164], [2.082728, 2.567208, 5.322814], [2.057732, 7.240845, 15.506662], [0.672384, 1.304258, 15.072638], [2.049711, 3.568037, 14.401978], [0.694854, 5.852788, 13.60718], [2.078787, -0.077359, 13.004672], [0.698102, 2.198499, 12.41063], [2.081673, 4.466081, 11.707153], [0.700029, 6.774255, 11.041498], [2.077285, 0.790853, 10.421724], [0.700641, 3.08633, 9.778673], [2.080344, 5.37421, 9.085939], [0.699501, 7.66808, 8.450395], [2.080972, 1.69116, 7.84783], [0.700031, 4.007834, 7.135554], [2.081588, 6.252364, 6.465134], [0.700138, 0.303291, 5.855018], [3.463048, 5.143167, 16.228853], [4.879357, 0.656403, 17.389103], [3.463048, 2.950372, 17.729888], [4.858838, 5.342847, 18.530221], [3.463048, -0.705246, 19.195694], [4.837165, 1.633381, 19.877935], [3.463048, 3.930362, 20.429285], [4.841304, 6.2585, 21.138705], [3.463048, 1.085221, 0.38859], [4.8406, 3.39191, 1.002171], [3.463048, 5.727439, 1.58827], [4.842764, 8.039411, 2.343384], [3.463048, 1.997012, 3.035372], [4.843861, 4.386912, 3.544236], [3.463048, 6.624095, 4.167545], [4.843367, 2.567208, 5.322814], [4.868363, 7.240845, 15.506662], [3.463048, 1.285047, 15.100352], [4.876384, 3.568037, 14.401978], [3.463048, 5.890372, 13.572892], [4.847308, -0.077359, 13.004672], [3.463048, 2.193434, 12.378886], [4.844422, 4.466081, 11.707153], [3.463048, 6.781736, 11.027142], [4.84881, 0.790853, 10.421724], [3.463048, 3.090853, 9.770117], [4.845751, 5.37421, 9.085939], [3.463048, 7.670913, 8.444797], [4.845123, 1.69116, 7.84783], [3.463048, 4.009923, 7.132667], [4.844507, 6.252364, 6.465134], [3.463048, 0.302663, 5.848734], [6.256612, 5.02677, 16.233983], [7.608214, 0.721337, 17.381863], [6.235421, 3.00184, 17.888952], [7.608214, 5.347219, 18.544043], [6.235734, -0.693215, 19.225008], [7.608214, 1.632886, 19.910284], [6.228014, 3.944976, 20.50024], [7.608214, 6.268689, 21.155133], [6.224085, 1.090422, 0.406907], [7.608214, 3.390525, 1.027809], [6.226581, 5.734551, 1.605283], [7.608214, 8.043952, 2.355911], [6.224758, 1.996806, 3.046321], [7.608214, 4.389779, 3.559797], [6.2247, 6.627104, 4.173164], [7.608214, 2.563256, 5.328777], [7.608214, 7.233256, 15.545156], [6.253711, 1.304258, 15.072638], [7.608214, 3.566602, 14.374707], [6.231241, 5.852788, 13.60718], [7.608214, -0.092595, 13.008981], [6.227993, 2.198499, 12.41063], [7.608214, 4.468566, 11.696949], [6.226066, 6.774255, 11.041498], [7.608214, 0.786893, 10.427524], [6.225454, 3.08633, 9.778673], [7.608214, 5.37157, 9.088903], [6.226594, 7.66808, 8.450395], [7.608214, 1.689531, 7.854413], [6.226064, 4.007834, 7.135554], [7.608214, 6.250807, 6.468249], [6.225957, 0.303291, 5.855018], [3.463048, 3.194562, 15.717453]]}, "relaxed_by_dft_angstrom": {"symbols": ["Pd", "Pd", "Pd", "Pd", "Pd", "Pd", "Pd", "Pd", "Pd", "Pd", "Pd", "Pd", "Pd", "Pd", "Pd", "Pd", "Pd", "Pd", "Pd", "Pd", "Pd", "Pd", "Pd", "Pd", "Pd", "Pd", "Pd", "Pd", "Pd", "Pd", "Pd", "Pd", "Pd", "Pd", "Pd", "Pd", "Pd", "Pd", "Pd", "Pd", "Pd", "Pd", "Pd", "Pd", "Pd", "Pd", "Pd", "Pd", "Pd", "Pd", "Pd", "Pd", "Pd", "Pd", "Pd", "Pd", "Pd", "Pd", "Pd", "Pd", "Pd", "Pd", "Pd", "Pd", "Pd", "Pd", "Pd", "Pd", "Pd", "Pd", "Pd", "Pd", "Pd", "Pd", "Pd", "Pd", "Pd", "Pd", "Pd", "Pd", "Pd", "Pd", "Pd", "Pd", "Pd", "Pd", "Pd", "Pd", "Pd", "Pd", "Pd", "Pd", "Pd", "Pd", "Pd", "Pd", "N"], "cell": [[8.290332, 0.0, 0.0], [0.0, 8.290332, 0.0], [0.0, -0.829033, 21.45435]], "positions": [[0.663713, 5.014312, 16.225652], [2.041847, 0.659456, 17.390696], [0.688159, 2.997508, 17.896078], [2.065814, 5.337987, 18.516528], [0.69089, -0.69594, 19.227293], [2.088088, 1.629162, 19.887341], [0.698912, 3.94611, 20.498946], [2.083068, 6.257985, 21.137469], [0.70161, 1.094037, 0.408849], [2.086354, 3.393062, 1.005221], [0.698773, 5.736496, 1.602216], [2.083977, 8.045055, 2.336994], [0.701254, 2.003196, 3.053131], [2.081823, 4.395571, 3.548009], [0.702709, 6.643025, 4.167765], [2.083879, 2.568882, 5.325159], [2.057939, 7.241187, 15.508855], [0.668886, 1.308119, 15.078217], [2.048037, 3.55803, 14.404625], [0.694614, 5.857854, 13.604579], [2.077671, -0.085689, 12.997239], [0.695913, 2.199033, 12.40888], [2.080302, 4.464776, 11.708942], [0.699758, 6.769033, 11.03171], [2.077419, 0.792893, 10.428966], [0.700783, 3.086284, 9.776514], [2.080927, 5.36996, 9.081036], [0.699874, 7.665886, 8.451889], [2.081496, 1.688801, 7.854029], [0.700262, 4.007908, 7.134608], [2.082118, 6.252883, 6.45645], [0.699773, 0.307696, 5.863041], [3.463048, 5.139125, 16.218655], [4.884248, 0.659456, 17.390696], [3.463048, 2.948234, 17.756996], [4.860282, 5.337987, 18.516528], [3.463048, -0.712571, 19.189348], [4.838008, 1.629162, 19.887341], [3.463048, 3.93565, 20.429598], [4.843027, 6.257985, 21.137469], [3.463048, 1.082935, 0.382566], [4.839741, 3.393062, 1.005221], [3.463048, 5.726671, 1.583079], [4.842119, 8.045055, 2.336994], [3.463048, 2.00517, 3.03934], [4.844273, 4.395571, 3.548009], [3.463048, 6.640096, 4.160159], [4.842216, 2.568882, 5.325159], [4.868156, 7.241187, 15.508855], [3.463048, 1.27081, 15.099028], [4.878059, 3.55803, 14.404625], [3.463048, 5.886, 13.568767], [4.848425, -0.085689, 12.997239], [3.463048, 2.190528, 12.3818], [4.845793, 4.464776, 11.708942], [3.463048, 6.774808, 11.019282], [4.848677, 0.792893, 10.428966], [3.463048, 3.091303, 9.770435], [4.845168, 5.36996, 9.081036], [3.463048, 7.668511, 8.447906], [4.844599, 1.688801, 7.854029], [3.463048, 4.008696, 7.134152], [4.843978, 6.252883, 6.45645], [3.463048, 0.304659, 5.857848], [6.262382, 5.014312, 16.225652], [7.608214, 0.714265, 17.386643], [6.237936, 2.997508, 17.896078], [7.608214, 5.345426, 18.541118], [6.235206, -0.69594, 19.227293], [7.608214, 1.630775, 19.91967], [6.227183, 3.94611, 20.498946], [7.608214, 6.272518, 21.156576], [6.224486, 1.094037, 0.408849], [7.608214, 3.393237, 1.03532], [6.227322, 5.736496, 1.602216], [7.608214, 8.049313, 2.354709], [6.224841, 2.003196, 3.053131], [7.608214, 4.40062, 3.56436], [6.223386, 6.643025, 4.167765], [7.608214, 2.566414, 5.330648], [7.608214, 7.230595, 15.544953], [6.25721, 1.308119, 15.078217], [7.608214, 3.571641, 14.355546], [6.231482, 5.857854, 13.604579], [7.608214, -0.091201, 13.004109], [6.230183, 2.199033, 12.40888], [7.608214, 4.470633, 11.697221], [6.226338, 6.769033, 11.03171], [7.608214, 0.787254, 10.431483], [6.225312, 3.086284, 9.776514], [7.608214, 5.36812, 9.081074], [6.226222, 7.665886, 8.451889], [7.608214, 1.689091, 7.859758], [6.225833, 4.007908, 7.134608], [7.608214, 6.252602, 6.458839], [6.226323, 0.307696, 5.863041], [3.463048, 3.185855, 15.73241]]}}, {"cell": "Σ9(221) tilt boundary with one N", "site": "interstitial, with like sites only 2.75 Å apart, 5 neighbours at 2.00–2.07 Å and the next at 2.66", "energy_from_the_grain_eV": -0.19, "k_mesh": [4, 4, 2], "energy_eV": -671006.9635169965, "stress_GPa": [[0.5943, -0.0, -0.0], [-0.0, -0.7943, -0.1328], [-0.0, -0.1328, -1.184]], "total_site_moment_bohr_magnetons": 0.0, "start_made_by": "relaxation in the learned potential PET-OMat", "start_angstrom": {"symbols": ["Pd", "Pd", "Pd", "Pd", "Pd", "Pd", "Pd", "Pd", "Pd", "Pd", "Pd", "Pd", "Pd", "Pd", "Pd", "Pd", "Pd", "Pd", "Pd", "Pd", "Pd", "Pd", "Pd", "Pd", "Pd", "Pd", "Pd", "Pd", "Pd", "Pd", "Pd", "Pd", "Pd", "Pd", "Pd", "Pd", "Pd", "Pd", "Pd", "Pd", "Pd", "Pd", "Pd", "Pd", "Pd", "Pd", "Pd", "Pd", "Pd", "Pd", "Pd", "Pd", "Pd", "Pd", "Pd", "Pd", "Pd", "Pd", "Pd", "Pd", "Pd", "Pd", "Pd", "Pd", "Pd", "Pd", "Pd", "Pd", "Pd", "Pd", "Pd", "Pd", "Pd", "Pd", "Pd", "Pd", "Pd", "Pd", "Pd", "Pd", "Pd", "Pd", "Pd", "Pd", "Pd", "Pd", "Pd", "Pd", "Pd", "Pd", "Pd", "Pd", "Pd", "Pd", "Pd", "Pd", "N"], "cell": [[8.290332, 0.0, 0.0], [0.0, 8.290332, 0.0], [0.0, -0.829033, 21.45435]], "positions": [[0.695744, 4.904828, 16.164702], [2.079371, 0.792898, 17.33924], [0.695744, 3.037149, 17.916025], [2.077308, 5.422504, 18.443788], [0.695744, -0.635293, 19.150772], [2.078267, 1.656175, 19.893509], [0.695744, 4.005218, 20.447837], [2.07631, 6.315395, 21.088812], [0.695744, 1.099903, 0.392505], [2.07129, 3.402442, 0.963959], [0.695744, 5.768667, 1.542894], [2.072867, 8.028301, 2.344237], [0.695744, 1.947121, 3.071313], [2.054115, 4.371527, 3.451695], [0.695744, 6.583474, 4.185241], [2.063728, 2.675374, 5.339777], [2.077454, 7.174301, 15.624506], [0.695744, 1.258837, 15.047337], [2.077834, 3.495954, 14.340921], [0.695744, 5.824275, 13.640656], [2.077395, -0.135878, 13.051583], [0.695744, 2.15013, 12.392177], [2.078081, 4.450206, 11.716378], [0.695744, 6.775414, 11.083352], [2.078184, 0.777035, 10.431127], [0.695744, 3.073672, 9.783984], [2.076964, 5.397119, 9.139615], [0.695744, 7.699703, 8.471905], [2.087683, 1.686297, 7.816747], [0.695744, 4.035012, 7.197992], [2.054652, 6.299181, 6.529736], [0.695744, 0.342299, 5.803458], [3.460217, 4.905704, 16.165779], [4.84091, 0.790577, 17.341196], [3.459692, 3.037544, 17.918702], [4.84091, 5.421539, 18.450674], [3.461474, -0.63784, 19.163417], [4.84091, 1.651832, 19.895425], [3.460087, 4.014492, 20.447098], [4.84091, 6.328864, 21.135528], [3.461002, 1.093402, 0.410071], [4.84091, 3.408449, 0.94279], [3.456395, 5.768622, 1.546961], [4.84091, 8.109866, 2.486987], [3.431112, 2.044738, 3.029153], [4.84091, 4.345171, 3.404605], [3.415981, 6.463427, 4.220398], [4.84091, 2.732854, 5.341565], [4.84091, 7.174597, 15.62368], [3.459535, 1.258257, 15.047452], [4.84091, 3.49545, 14.340798], [3.45925, 5.824208, 13.641003], [4.84091, -0.136471, 13.050365], [3.459354, 2.148488, 12.392474], [4.84091, 4.448707, 11.716511], [3.458655, 6.776387, 11.082695], [4.84091, 0.773951, 10.427546], [3.456191, 3.074256, 9.785942], [4.84091, 5.394614, 9.147971], [3.45783, 7.700958, 8.451939], [4.84091, 1.711361, 7.83181], [3.446384, 4.045015, 7.192917], [4.84091, 6.259886, 6.567559], [3.46528, 0.383323, 5.729023], [6.221603, 4.905704, 16.165779], [7.602449, 0.792898, 17.33924], [6.222128, 3.037544, 17.918702], [7.604512, 5.422504, 18.443788], [6.220346, -0.63784, 19.163417], [7.603553, 1.656175, 19.893509], [6.221733, 4.014492, 20.447098], [7.60551, 6.315395, 21.088812], [6.220818, 1.093402, 0.410071], [7.61053, 3.402442, 0.963959], [6.225425, 5.768622, 1.546961], [7.608953, 8.028301, 2.344237], [6.250708, 2.044738, 3.029153], [7.627705, 4.371527, 3.451695], [6.265839, 6.463427, 4.220398], [7.618092, 2.675374, 5.339777], [7.604366, 7.174301, 15.624506], [6.222285, 1.258257, 15.047452], [7.603986, 3.495954, 14.340921], [6.22257, 5.824208, 13.641003], [7.604425, -0.135878, 13.051583], [6.222466, 2.148488, 12.392474], [7.603739, 4.450206, 11.716378], [6.223165, 6.776387, 11.082695], [7.603636, 0.777035, 10.431127], [6.225629, 3.074256, 9.785942], [7.604855, 5.397119, 9.139615], [6.22399, 7.700958, 8.451939], [7.594137, 1.686297, 7.816747], [6.235435, 4.045015, 7.192917], [7.627168, 6.299181, 6.529736], [6.21654, 0.383323, 5.729023], [4.84091, -0.451375, 4.45917]]}, "relaxed_by_dft_angstrom": {"symbols": ["Pd", "Pd", "Pd", "Pd", "Pd", "Pd", "Pd", "Pd", "Pd", "Pd", "Pd", "Pd", "Pd", "Pd", "Pd", "Pd", "Pd", "Pd", "Pd", "Pd", "Pd", "Pd", "Pd", "Pd", "Pd", "Pd", "Pd", "Pd", "Pd", "Pd", "Pd", "Pd", "Pd", "Pd", "Pd", "Pd", "Pd", "Pd", "Pd", "Pd", "Pd", "Pd", "Pd", "Pd", "Pd", "Pd", "Pd", "Pd", "Pd", "Pd", "Pd", "Pd", "Pd", "Pd", "Pd", "Pd", "Pd", "Pd", "Pd", "Pd", "Pd", "Pd", "Pd", "Pd", "Pd", "Pd", "Pd", "Pd", "Pd", "Pd", "Pd", "Pd", "Pd", "Pd", "Pd", "Pd", "Pd", "Pd", "Pd", "Pd", "Pd", "Pd", "Pd", "Pd", "Pd", "Pd", "Pd", "Pd", "Pd", "Pd", "Pd", "Pd", "Pd", "Pd", "Pd", "Pd", "N"], "cell": [[8.290332, 0.0, 0.0], [0.0, 8.290332, 0.0], [0.0, -0.829033, 21.45435]], "positions": [[0.695744, 4.909565, 16.162159], [2.079594, 0.774446, 17.344688], [0.695744, 3.027734, 17.901718], [2.07685, 5.40831, 18.442084], [0.695744, -0.645182, 19.15358], [2.076635, 1.656603, 19.890031], [0.695744, 3.999912, 20.443701], [2.076325, 6.312608, 21.090571], [0.695744, 1.101313, 0.387621], [2.071556, 3.40704, 0.965209], [0.695744, 5.772542, 1.541941], [2.07324, 8.033887, 2.344994], [0.695744, 1.952118, 3.074173], [2.051567, 4.377706, 3.455536], [0.695744, 6.591446, 4.183815], [2.063713, 2.682368, 5.344108], [2.077837, 7.172421, 15.614667], [0.695744, 1.257795, 15.055084], [2.077556, 3.49648, 14.342886], [0.695744, 5.827037, 13.635286], [2.077211, -0.134255, 13.048216], [0.695744, 2.151944, 12.398955], [2.07854, 4.449958, 11.721171], [0.695744, 6.772224, 11.075097], [2.078829, 0.780129, 10.439545], [0.695744, 3.070172, 9.786856], [2.076245, 5.39115, 9.135279], [0.695744, 7.699408, 8.478409], [2.087457, 1.685177, 7.823922], [0.695744, 4.034261, 7.202767], [2.054647, 6.301285, 6.523088], [0.695744, 0.351912, 5.812093], [3.460647, 4.907317, 16.164192], [4.84091, 0.776219, 17.346963], [3.459454, 3.027417, 17.910497], [4.84091, 5.406998, 18.451321], [3.461931, -0.64735, 19.167162], [4.84091, 1.653745, 19.897341], [3.458355, 4.010984, 20.445472], [4.84091, 6.325289, 21.129631], [3.457627, 1.098724, 0.399178], [4.84091, 3.407845, 0.946756], [3.458434, 5.769208, 1.542628], [4.84091, 8.127862, 2.459683], [3.428555, 2.049059, 3.033517], [4.84091, 4.345222, 3.409704], [3.417723, 6.479227, 4.210247], [4.84091, 2.733203, 5.343177], [4.84091, 7.173519, 15.617032], [3.459368, 1.257014, 15.055125], [4.84091, 3.495855, 14.341719], [3.459645, 5.82781, 13.637317], [4.84091, -0.134826, 13.045774], [3.460153, 2.150319, 12.397815], [4.84091, 4.450069, 11.722249], [3.456859, 6.772611, 11.074294], [4.84091, 0.774314, 10.433363], [3.456204, 3.075311, 9.786678], [4.84091, 5.389751, 9.148306], [3.456385, 7.696372, 8.458859], [4.84091, 1.70959, 7.844835], [3.449803, 4.043541, 7.196762], [4.84091, 6.262417, 6.562549], [3.462677, 0.391539, 5.745804], [6.221173, 4.907317, 16.164192], [7.602226, 0.774446, 17.344688], [6.222366, 3.027417, 17.910497], [7.60497, 5.40831, 18.442084], [6.219888, -0.64735, 19.167162], [7.605185, 1.656603, 19.890031], [6.223465, 4.010984, 20.445472], [7.605495, 6.312608, 21.090571], [6.224193, 1.098724, 0.399178], [7.610264, 3.40704, 0.965209], [6.223386, 5.769208, 1.542628], [7.60858, 8.033887, 2.344994], [6.253265, 2.049059, 3.033517], [7.630253, 4.377706, 3.455536], [6.264097, 6.479227, 4.210247], [7.618107, 2.682368, 5.344108], [7.603983, 7.172421, 15.614667], [6.222452, 1.257014, 15.055125], [7.604264, 3.49648, 14.342886], [6.222175, 5.82781, 13.637317], [7.604609, -0.134255, 13.048216], [6.221667, 2.150319, 12.397815], [7.603279, 4.449958, 11.721171], [6.224961, 6.772611, 11.074294], [7.602991, 0.780129, 10.439545], [6.225616, 3.075311, 9.786678], [7.605575, 5.39115, 9.135279], [6.225435, 7.696372, 8.458859], [7.594363, 1.685177, 7.823922], [6.232017, 4.043541, 7.196762], [7.627173, 6.301285, 6.523088], [6.219143, 0.391539, 5.745804], [4.84091, -0.430206, 4.440895]]}}, {"cell": "clean Σ5(100) twist boundary", "k_mesh": [4, 4, 2], "energy_eV": -698565.9906423743, "stress_GPa": [[2.1605, 0.0, -0.0], [0.0, 2.1605, -0.0], [-0.0, -0.0, -0.3227]], "total_site_moment_bohr_magnetons": 0.0, "start_made_by": "relaxation in the learned potential PET-OMat", "start_angstrom": {"symbols": ["Pd", "Pd", "Pd", "Pd", "Pd", "Pd", "Pd", "Pd", "Pd", "Pd", "Pd", "Pd", "Pd", "Pd", "Pd", "Pd", "Pd", "Pd", "Pd", "Pd", "Pd", "Pd", "Pd", "Pd", "Pd", "Pd", "Pd", "Pd", "Pd", "Pd", "Pd", "Pd", "Pd", "Pd", "Pd", "Pd", "Pd", "Pd", "Pd", "Pd", "Pd", "Pd", "Pd", "Pd", "Pd", "Pd", "Pd", "Pd", "Pd", "Pd", "Pd", "Pd", "Pd", "Pd", "Pd", "Pd", "Pd", "Pd", "Pd", "Pd", "Pd", "Pd", "Pd", "Pd", "Pd", "Pd", "Pd", "Pd", "Pd", "Pd", "Pd", "Pd", "Pd", "Pd", "Pd", "Pd", "Pd", "Pd", "Pd", "Pd", "Pd", "Pd", "Pd", "Pd", "Pd", "Pd", "Pd", "Pd", "Pd", "Pd", "Pd", "Pd", "Pd", "Pd", "Pd", "Pd", "Pd", "Pd", "Pd", "Pd"], "cell": [[8.290332, -2.763444, 0.0], [2.763444, 8.290332, 0.0], [0.0, 0.0, 20.149965]], "positions": [[8.56476, 2.975949, 16.29639], [3.108449, 2.921573, 16.29639], [2.983496, 5.668816, 16.29639], [0.290629, 0.087552, 16.29639], [8.57286, 0.150028, 16.052648], [9.954582, 4.295194, 18.255777], [4.441888, 4.322598, 18.193083], [7.218542, 1.517556, 18.193083], [1.636847, 1.545944, 18.193083], [1.650056, 4.267791, 18.193083], [0.291042, 0.158407, 0.010565], [8.57286, 0.150028, 0.010565], [8.564347, 2.905094, 0.010565], [3.037594, 2.921986, 0.010565], [3.054351, 5.668403, 0.010565], [1.636847, 1.545944, 1.978013], [1.650056, 4.267791, 1.978013], [9.954582, 4.295194, 1.915319], [4.441888, 4.322598, 1.978013], [7.218542, 1.517556, 1.978013], [3.108449, 2.921573, 3.874706], [2.983496, 5.668816, 3.874706], [5.817517, 2.850996, 3.874706], [8.57286, 0.150028, 4.118448], [8.56476, 2.975949, 3.874706], [8.25255, 2.039318, 13.949689], [2.171818, 3.233783, 13.949689], [9.954582, 4.295194, 14.193431], [6.683571, -0.170282, 13.949689], [0.602839, 1.024183, 13.949689], [1.945682, 5.154667, 12.052995], [4.146263, 3.435722, 12.052995], [6.331666, 1.813182, 12.052995], [8.57286, 0.150028, 11.990302], [8.050611, 4.013763, 12.052995], [6.626639, -0.1281, 10.085548], [0.560657, 0.967251, 10.085548], [8.294732, 2.09625, 10.085548], [2.22875, 3.191601, 10.085548], [9.954582, 4.295194, 10.085548], [8.57286, 0.150028, 8.180794], [2.523723, 1.250319, 8.118101], [1.945682, 5.154667, 8.118101], [4.146263, 3.435722, 8.118101], [6.331666, 1.813182, 8.118101], [2.171818, 3.233783, 6.221407], [9.954582, 4.295194, 5.977665], [6.683571, -0.170282, 6.221407], [0.602839, 1.024183, 6.221407], [8.25255, 2.039318, 6.221407], [3.037872, 0.212505, 16.29639], [8.635337, 5.685017, 16.29639], [5.74694, 0.141928, 16.29639], [5.817517, 2.850996, 16.29639], [5.809416, 5.676916, 16.052648], [4.427694, 1.53175, 18.255777], [7.205332, -1.20429, 18.193083], [4.455098, 7.044445, 18.193083], [7.163735, 4.309388, 18.193083], [4.4135, -1.259097, 18.193083], [5.81793, 2.921851, 0.010565], [5.809416, 5.676916, 0.010565], [3.037459, 0.14165, 0.010565], [8.564482, 5.68543, 0.010565], [5.817795, 0.141515, 0.010565], [7.163735, 4.309388, 1.978013], [4.4135, -1.259097, 1.978013], [4.427694, 1.53175, 1.915319], [7.205332, -1.20429, 1.978013], [4.455098, 7.044445, 1.978013], [8.635337, 5.685017, 3.874706], [5.74694, 0.141928, 3.874706], [0.290629, 0.087552, 3.874706], [5.809416, 5.676916, 4.118448], [3.037872, 0.212505, 3.874706], [2.725662, -0.724126, 13.949689], [7.698706, 5.997227, 13.949689], [4.427694, 1.53175, 14.193431], [3.920127, 5.356606, 13.949689], [6.129727, 3.787627, 13.949689], [4.709126, -0.372221, 12.052995], [6.909707, -2.091166, 12.052995], [3.568222, 7.34007, 12.052995], [5.809416, 5.676916, 11.990302], [2.523723, 1.250319, 12.052995], [3.863195, 5.398788, 10.085548], [6.087545, 3.730695, 10.085548], [2.767844, -0.667194, 10.085548], [7.755638, 5.955045, 10.085548], [4.427694, 1.53175, 10.085548], [5.809416, 5.676916, 8.180794], [8.050611, 4.013763, 8.118101], [4.709126, -0.372221, 8.118101], [6.909707, -2.091166, 8.118101], [3.568222, 7.34007, 8.118101], [7.698706, 5.997227, 6.221407], [4.427694, 1.53175, 5.977665], [3.920127, 5.356606, 6.221407], [6.129727, 3.787627, 6.221407], [2.725662, -0.724126, 6.221407]]}, "relaxed_by_dft_angstrom": {"symbols": ["Pd", "Pd", "Pd", "Pd", "Pd", "Pd", "Pd", "Pd", "Pd", "Pd", "Pd", "Pd", "Pd", "Pd", "Pd", "Pd", "Pd", "Pd", "Pd", "Pd", "Pd", "Pd", "Pd", "Pd", "Pd", "Pd", "Pd", "Pd", "Pd", "Pd", "Pd", "Pd", "Pd", "Pd", "Pd", "Pd", "Pd", "Pd", "Pd", "Pd", "Pd", "Pd", "Pd", "Pd", "Pd", "Pd", "Pd", "Pd", "Pd", "Pd", "Pd", "Pd", "Pd", "Pd", "Pd", "Pd", "Pd", "Pd", "Pd", "Pd", "Pd", "Pd", "Pd", "Pd", "Pd", "Pd", "Pd", "Pd", "Pd", "Pd", "Pd", "Pd", "Pd", "Pd", "Pd", "Pd", "Pd", "Pd", "Pd", "Pd", "Pd", "Pd", "Pd", "Pd", "Pd", "Pd", "Pd", "Pd", "Pd", "Pd", "Pd", "Pd", "Pd", "Pd", "Pd", "Pd", "Pd", "Pd", "Pd", "Pd"], "cell": [[8.290332, -2.763444, 0.0], [2.763444, 8.290332, 0.0], [0.0, 0.0, 20.149965]], "positions": [[8.561936, 2.984952, 16.293233], [3.117452, 2.924397, 16.293233], [2.974493, 5.665992, 16.293233], [0.293453, 0.078549, 16.293233], [8.57286, 0.150028, 16.050389], [9.954582, 4.295194, 18.257148], [4.439693, 4.324836, 18.194437], [7.22078, 1.519752, 18.194437], [1.634609, 1.543749, 18.194437], [1.652252, 4.265553, 18.194437], [0.287101, 0.160391, 0.010565], [8.57286, 0.150028, 0.010565], [8.568288, 2.90311, 0.010565], [3.03561, 2.918045, 0.010565], [3.056334, 5.672344, 0.010565], [1.634609, 1.543749, 1.976659], [1.652252, 4.265553, 1.976659], [9.954582, 4.295194, 1.913948], [4.439693, 4.324836, 1.976659], [7.22078, 1.519752, 1.976659], [3.117452, 2.924397, 3.877863], [2.974493, 5.665992, 3.877863], [5.820341, 2.841993, 3.877863], [8.57286, 0.150028, 4.120707], [8.561936, 2.984952, 3.877863], [8.244889, 2.03381, 13.952845], [2.16631, 3.241444, 13.952845], [9.954582, 4.295194, 14.19569], [6.689079, -0.177943, 13.952845], [0.6105, 1.029691, 13.952845], [1.948781, 5.15514, 12.051642], [4.143164, 3.435249, 12.051642], [6.331193, 1.816281, 12.051642], [8.57286, 0.150028, 11.988931], [8.051084, 4.010664, 12.051642], [6.627417, -0.123757, 10.085548], [0.556313, 0.968029, 10.085548], [8.299075, 2.095472, 10.085548], [2.227972, 3.187257, 10.085548], [9.954582, 4.295194, 10.085548], [8.57286, 0.150028, 8.182165], [2.524196, 1.24722, 8.119454], [1.948781, 5.15514, 8.119454], [4.143164, 3.435249, 8.119454], [6.331193, 1.816281, 8.119454], [2.16631, 3.241444, 6.21825], [9.954582, 4.295194, 5.975406], [6.689079, -0.177943, 6.21825], [0.6105, 1.029691, 6.21825], [8.244889, 2.03381, 6.21825], [3.035048, 0.221508, 16.293233], [8.64434, 5.687841, 16.293233], [5.737937, 0.139104, 16.293233], [5.820341, 2.841993, 16.293233], [5.809416, 5.676916, 16.050389], [4.427694, 1.53175, 18.257148], [7.203137, -1.202052, 18.194437], [4.457336, 7.04664, 18.194437], [7.161497, 4.307193, 18.194437], [4.415696, -1.261335, 18.194437], [5.813989, 2.923835, 0.010565], [5.809416, 5.676916, 0.010565], [3.0414, 0.139666, 0.010565], [8.562498, 5.681489, 0.010565], [5.819778, 0.145456, 0.010565], [7.161497, 4.307193, 1.976659], [4.415696, -1.261335, 1.976659], [4.427694, 1.53175, 1.913948], [7.203137, -1.202052, 1.976659], [4.457336, 7.04664, 1.976659], [8.64434, 5.687841, 3.877863], [5.737937, 0.139104, 3.877863], [0.293453, 0.078549, 3.877863], [5.809416, 5.676916, 4.120707], [3.035048, 0.221508, 3.877863], [2.718001, -0.729634, 13.952845], [7.693198, 6.004888, 13.952845], [4.427694, 1.53175, 14.19569], [3.925635, 5.348945, 13.952845], [6.137388, 3.793135, 13.952845], [4.712225, -0.371748, 12.051642], [6.906608, -2.091639, 12.051642], [3.567749, 7.343169, 12.051642], [5.809416, 5.676916, 11.988931], [2.524196, 1.24722, 12.051642], [3.863973, 5.403131, 10.085548], [6.083201, 3.731473, 10.085548], [2.772187, -0.667972, 10.085548], [7.75486, 5.950701, 10.085548], [4.427694, 1.53175, 10.085548], [5.809416, 5.676916, 8.182165], [8.051084, 4.010664, 8.119454], [4.712225, -0.371748, 8.119454], [6.906608, -2.091639, 8.119454], [3.567749, 7.343169, 8.119454], [7.693198, 6.004888, 6.21825], [4.427694, 1.53175, 5.975406], [3.925635, 5.348945, 6.21825], [6.137388, 3.793135, 6.21825], [2.718001, -0.729634, 6.21825]]}}, {"cell": "Σ5(100) twist boundary with one N", "site": "interstitial, 4 neighbours at 1.91 Å and the next at 3.28", "energy_from_the_grain_eV": -0.496, "k_mesh": [4, 4, 2], "energy_eV": -698950.054379718, "stress_GPa": [[1.0992, -0.0085, -0.0], [-0.0085, 1.0766, -0.0], [-0.0, -0.0, -1.2366]], "total_site_moment_bohr_magnetons": 0.0, "start_made_by": "relaxation in the learned potential PET-OMat", "start_angstrom": {"symbols": ["Pd", "Pd", "Pd", "Pd", "Pd", "Pd", "Pd", "Pd", "Pd", "Pd", "Pd", "Pd", "Pd", "Pd", "Pd", "Pd", "Pd", "Pd", "Pd", "Pd", "Pd", "Pd", "Pd", "Pd", "Pd", "Pd", "Pd", "Pd", "Pd", "Pd", "Pd", "Pd", "Pd", "Pd", "Pd", "Pd", "Pd", "Pd", "Pd", "Pd", "Pd", "Pd", "Pd", "Pd", "Pd", "Pd", "Pd", "Pd", "Pd", "Pd", "Pd", "Pd", "Pd", "Pd", "Pd", "Pd", "Pd", "Pd", "Pd", "Pd", "Pd", "Pd", "Pd", "Pd", "Pd", "Pd", "Pd", "Pd", "Pd", "Pd", "Pd", "Pd", "Pd", "Pd", "Pd", "Pd", "Pd", "Pd", "Pd", "Pd", "Pd", "Pd", "Pd", "Pd", "Pd", "Pd", "Pd", "Pd", "Pd", "Pd", "Pd", "Pd", "Pd", "Pd", "Pd", "Pd", "Pd", "Pd", "Pd", "Pd", "N"], "cell": [[8.290332, -2.763444, 0.0], [2.763444, 8.290332, 0.0], [0.0, 0.0, 20.149965]], "positions": [[8.564065, 2.989779, 16.292832], [3.119981, 2.927028, 16.29369], [2.97502, 5.669064, 16.29369], [0.296964, 0.079553, 16.294004], [8.574232, 0.150206, 16.050539], [9.95905, 4.29726, 18.249516], [4.442874, 4.331752, 18.184499], [7.22058, 1.517278, 18.180721], [1.635059, 1.544109, 18.191997], [1.652127, 4.264341, 18.184499], [0.290553, 0.158923, 0.008872], [8.572474, 0.147378, -0.00233], [8.563804, 2.900016, -0.017156], [3.039482, 2.922821, -0.007182], [3.055518, 5.673272, -0.007182], [1.637562, 1.553572, 1.967839], [1.651951, 4.269838, 1.949086], [9.936659, 4.282701, 1.886878], [4.44305, 4.326254, 1.949086], [7.228087, 1.524775, 1.951512], [3.132886, 2.971219, 3.873222], [2.962115, 5.624874, 3.873222], [5.829324, 2.834239, 3.877006], [8.584039, 0.205534, 4.098273], [8.556009, 2.998409, 3.877006], [8.245713, 2.03472, 13.96198], [2.166905, 3.24472, 13.961121], [9.95759, 4.300279, 14.204272], [6.692261, -0.178493, 13.961434], [0.614723, 1.032831, 13.960808], [1.951425, 5.162235, 12.070313], [4.143576, 3.433857, 12.070313], [6.330908, 1.813835, 12.074091], [8.577212, 0.151745, 12.005296], [8.054425, 4.018813, 12.074091], [6.629344, -0.120848, 10.110179], [0.561972, 0.973182, 10.095974], [8.299361, 2.106688, 10.122002], [2.22878, 3.193054, 10.112028], [9.95788, 4.303596, 10.107176], [8.568035, 0.176827, 8.217968], [2.528767, 1.256504, 8.137006], [1.947986, 5.157943, 8.155759], [4.147015, 3.438149, 8.155759], [6.3294, 1.824337, 8.153333], [2.183095, 3.287815, 6.231623], [9.932238, 4.250133, 6.006573], [6.641521, -0.138744, 6.24305], [0.576517, 1.156677, 6.242916], [8.23409, 2.03265, 6.227839], [3.034593, 0.226207, 16.294004], [8.649232, 5.692422, 16.293378], [5.736101, 0.140226, 16.293378], [5.821268, 2.842869, 16.292832], [5.811101, 5.682442, 16.050539], [4.426283, 1.535388, 18.249516], [7.20588, -1.202509, 18.190006], [4.459942, 7.051983, 18.191997], [7.164753, 4.31537, 18.180721], [4.416009, -1.255175, 18.190006], [5.821529, 2.932632, -0.017156], [5.812859, 5.68527, -0.00233], [3.041004, 0.146838, 0.008872], [8.564311, 5.684055, -0.005332], [5.821021, 0.148593, -0.005332], [7.157246, 4.307873, 1.951512], [4.41468, -1.244035, 1.966712], [4.448674, 1.549947, 1.886878], [7.207209, -1.213649, 1.966712], [4.457439, 7.04252, 1.967839], [8.584791, 5.691067, 3.861795], [5.800542, 0.141581, 3.861795], [0.192092, 0.0034, 3.86193], [5.801294, 5.627114, 4.098273], [3.139465, 0.30236, 3.86193], [2.716834, -0.727071, 13.960808], [7.693072, 6.011141, 13.961434], [4.427743, 1.532369, 14.204272], [3.928096, 5.351372, 13.961121], [6.13962, 3.797928, 13.96198], [4.710795, -0.370814, 12.064806], [6.911094, -2.08687, 12.064806], [3.569909, 7.348661, 12.062815], [5.808121, 5.680903, 12.005296], [2.525092, 1.247431, 12.062815], [3.866221, 5.403038, 10.112028], [6.085971, 3.725961, 10.122002], [2.769584, -0.667422, 10.095974], [7.755989, 5.953495, 10.110179], [4.427453, 1.529052, 10.107176], [5.817298, 5.655821, 8.217968], [8.055933, 4.008311, 8.153333], [4.703048, -0.378928, 8.138134], [6.918841, -2.078756, 8.138134], [3.566234, 7.339589, 8.137006], [7.743812, 5.971393, 6.24305], [4.453095, 1.582516, 6.006573], [3.911906, 5.308277, 6.231623], [6.151243, 3.799998, 6.227839], [2.75504, -0.850917, 6.242916], [1.665778, 0.15288, 5.052423]]}, "relaxed_by_dft_angstrom": {"symbols": ["Pd", "Pd", "Pd", "Pd", "Pd", "Pd", "Pd", "Pd", "Pd", "Pd", "Pd", "Pd", "Pd", "Pd", "Pd", "Pd", "Pd", "Pd", "Pd", "Pd", "Pd", "Pd", "Pd", "Pd", "Pd", "Pd", "Pd", "Pd", "Pd", "Pd", "Pd", "Pd", "Pd", "Pd", "Pd", "Pd", "Pd", "Pd", "Pd", "Pd", "Pd", "Pd", "Pd", "Pd", "Pd", "Pd", "Pd", "Pd", "Pd", "Pd", "Pd", "Pd", "Pd", "Pd", "Pd", "Pd", "Pd", "Pd", "Pd", "Pd", "Pd", "Pd", "Pd", "Pd", "Pd", "Pd", "Pd", "Pd", "Pd", "Pd", "Pd", "Pd", "Pd", "Pd", "Pd", "Pd", "Pd", "Pd", "Pd", "Pd", "Pd", "Pd", "Pd", "Pd", "Pd", "Pd", "Pd", "Pd", "Pd", "Pd", "Pd", "Pd", "Pd", "Pd", "Pd", "Pd", "Pd", "Pd", "Pd", "Pd", "N"], "cell": [[8.290332, -2.763444, 0.0], [2.763444, 8.290332, 0.0], [0.0, 0.0, 20.149965]], "positions": [[8.563865, 2.988745, 16.292737], [3.119636, 2.927249, 16.293525], [2.975365, 5.668843, 16.293525], [0.295725, 0.078444, 16.293232], [8.575557, 0.150202, 16.051107], [9.960761, 4.29551, 18.248436], [4.442552, 4.330603, 18.183819], [7.219959, 1.51487, 18.179593], [1.635137, 1.544284, 18.190122], [1.652449, 4.265489, 18.183819], [0.291672, 0.158465, 0.010645], [8.574308, 0.147041, -0.005898], [8.562993, 2.899577, -0.018572], [3.04135, 2.923091, -0.006634], [3.053651, 5.673001, -0.006634], [1.640903, 1.556662, 1.969165], [1.653911, 4.269415, 1.951258], [9.931073, 4.280407, 1.888217], [4.44109, 4.326677, 1.951258], [7.228234, 1.524488, 1.94732], [3.133899, 2.959885, 3.875623], [2.961102, 5.636207, 3.875623], [5.830136, 2.841452, 3.874386], [8.585799, 0.208342, 4.096384], [8.555197, 2.991196, 3.874386], [8.246173, 2.035669, 13.962074], [2.167314, 3.24469, 13.961286], [9.958652, 4.299487, 14.203705], [6.692004, -0.177892, 13.961139], [0.614397, 1.034461, 13.961579], [1.950994, 5.161123, 12.070992], [4.144007, 3.434969, 12.070992], [6.32996, 1.811537, 12.075218], [8.57963, 0.152119, 12.006375], [8.055373, 4.021112, 12.075218], [6.630613, -0.12171, 10.113819], [0.563142, 0.972876, 10.094201], [8.298977, 2.107526, 10.123418], [2.227448, 3.194392, 10.11148], [9.95955, 4.302765, 10.110744], [8.564942, 0.182013, 8.216629], [2.527947, 1.26098, 8.135681], [1.949808, 5.157104, 8.153588], [4.145193, 3.438988, 8.153588], [6.329111, 1.824196, 8.157526], [2.175486, 3.279356, 6.229223], [9.931962, 4.246831, 6.008462], [6.632486, -0.127473, 6.248943], [0.549395, 1.140627, 6.254493], [8.237767, 2.038908, 6.23046], [3.035832, 0.227316, 16.293232], [8.648666, 5.692094, 16.293672], [5.736666, 0.140554, 16.293672], [5.821468, 2.843903, 16.292737], [5.809776, 5.682446, 16.051107], [4.424572, 1.537138, 18.248436], [7.206964, -1.205081, 18.188808], [4.459864, 7.051809, 18.190122], [7.165374, 4.317778, 18.179593], [4.414925, -1.252603, 18.188808], [5.822339, 2.933072, -0.018572], [5.811025, 5.685607, -0.005898], [3.039885, 0.147295, 0.010645], [8.565844, 5.683984, -0.008973], [5.819489, 0.148665, -0.008973], [7.157099, 4.30816, 1.94732], [4.416834, -1.242608, 1.958306], [4.45426, 1.552241, 1.888217], [7.205055, -1.215076, 1.958306], [4.454098, 7.039431, 1.969165], [8.570801, 5.68747, 3.855903], [5.814532, 0.145178, 3.855903], [0.180024, 0.032513, 3.850353], [5.799534, 5.624307, 4.096384], [3.151533, 0.273247, 3.850353], [2.71716, -0.728701, 13.961579], [7.693329, 6.01054, 13.961139], [4.426681, 1.533161, 14.203705], [3.927687, 5.351402, 13.961286], [6.13916, 3.79698, 13.962074], [4.708386, -0.372221, 12.066003], [6.913503, -2.085463, 12.066003], [3.569868, 7.348474, 12.064689], [5.805703, 5.68053, 12.006375], [2.525133, 1.247618, 12.064689], [3.867553, 5.4017, 10.11148], [6.086356, 3.725122, 10.123418], [2.768414, -0.667116, 10.094201], [7.75472, 5.954358, 10.113819], [4.425783, 1.529883, 10.110744], [5.820391, 5.650635, 8.216629], [8.056222, 4.008452, 8.157526], [4.703916, -0.381363, 8.14654], [6.917973, -2.076321, 8.14654], [3.567053, 7.335112, 8.135681], [7.752847, 5.960121, 6.248943], [4.453371, 1.585817, 6.008462], [3.919515, 5.316736, 6.229223], [6.147566, 3.79374, 6.23046], [2.782162, -0.834866, 6.254493], [1.665778, 0.15288, 5.052423]]}}, {"cell": "Σ5(100) twist boundary with one N", "site": "interstitial, with like sites only 2.07 Å apart, 4 neighbours at 1.91 Å and the next at 3.08", "energy_from_the_grain_eV": -0.48, "k_mesh": [4, 4, 2], "energy_eV": -698950.0322042187, "stress_GPa": [[1.1343, -0.0836, -0.3286], [-0.0836, 0.9777, -0.1993], [-0.3286, -0.1993, -1.3674]], "total_site_moment_bohr_magnetons": 0.0, "start_made_by": "relaxation in the learned potential PET-OMat", "start_angstrom": {"symbols": ["Pd", "Pd", "Pd", "Pd", "Pd", "Pd", "Pd", "Pd", "Pd", "Pd", "Pd", "Pd", "Pd", "Pd", "Pd", "Pd", "Pd", "Pd", "Pd", "Pd", "Pd", "Pd", "Pd", "Pd", "Pd", "Pd", "Pd", "Pd", "Pd", "Pd", "Pd", "Pd", "Pd", "Pd", "Pd", "Pd", "Pd", "Pd", "Pd", "Pd", "Pd", "Pd", "Pd", "Pd", "Pd", "Pd", "Pd", "Pd", "Pd", "Pd", "Pd", "Pd", "Pd", "Pd", "Pd", "Pd", "Pd", "Pd", "Pd", "Pd", "Pd", "Pd", "Pd", "Pd", "Pd", "Pd", "Pd", "Pd", "Pd", "Pd", "Pd", "Pd", "Pd", "Pd", "Pd", "Pd", "Pd", "Pd", "Pd", "Pd", "Pd", "Pd", "Pd", "Pd", "Pd", "Pd", "Pd", "Pd", "Pd", "Pd", "Pd", "Pd", "Pd", "Pd", "Pd", "Pd", "Pd", "Pd", "Pd", "Pd", "N"], "cell": [[8.290332, -2.763444, 0.0], [2.763444, 8.290332, 0.0], [0.0, 0.0, 20.149965]], "positions": [[8.511887, 2.969039, 16.304917], [3.076192, 2.891459, 16.316352], [2.92822, 5.632893, 16.288625], [0.24737, 0.060473, 16.304249], [8.548415, 0.14165, 16.063389], [9.907878, 4.265867, 18.257464], [4.389871, 4.299565, 18.195995], [7.168773, 1.490002, 18.191816], [1.583714, 1.517236, 18.202374], [1.600988, 4.2412, 18.197018], [0.228488, 0.129966, -0.000604], [8.514281, 0.121841, 0.005086], [8.507499, 2.871622, 0.003931], [2.981478, 2.888986, 0.00546], [2.995936, 5.641662, 3e-05], [1.573523, 1.511808, 1.952801], [1.585542, 4.246298, 1.958673], [9.894368, 4.259961, 1.904229], [4.368538, 4.300842, 1.965079], [7.153381, 1.469969, 1.971273], [3.032566, 2.898792, 3.839466], [2.89708, 5.640308, 3.884633], [5.726328, 2.798802, 3.842512], [8.543932, 0.129856, 4.092362], [8.475017, 2.941684, 3.866179], [8.293592, 2.051435, 13.957254], [2.212792, 3.276692, 13.969122], [9.976424, 4.308102, 14.21801], [6.727826, -0.144377, 13.974133], [0.665616, 1.054918, 13.994464], [2.006283, 5.186174, 12.078446], [4.200403, 3.463324, 12.07558], [6.38018, 1.84842, 12.070072], [8.620948, 0.17052, 12.024825], [8.10192, 4.04414, 12.078838], [6.69975, -0.095796, 10.124886], [0.615952, 0.991981, 10.125608], [8.363889, 2.130185, 10.122455], [2.286927, 3.21565, 10.125162], [10.009147, 4.338325, 10.122726], [8.669198, 0.160891, 8.217359], [2.570848, 1.247134, 8.146396], [1.990362, 5.196829, 8.163067], [4.157381, 3.50957, 8.151293], [6.471557, 1.815437, 8.17476], [2.196923, 3.2486, 6.218928], [9.96195, 4.348726, 5.989559], [6.825667, -0.109209, 6.215701], [0.680275, 1.030575, 6.205782], [8.393149, 2.075833, 6.25094], [2.986729, 0.206037, 16.30916], [8.602189, 5.656147, 16.317436], [5.690187, 0.107672, 16.288825], [5.773946, 2.824668, 16.299772], [5.785697, 5.666091, 16.065069], [4.385176, 1.503138, 18.261419], [7.153312, -1.224977, 18.194564], [4.406503, 7.015481, 18.19196], [7.10787, 4.277666, 18.202944], [4.36584, -1.286901, 18.199275], [5.755987, 2.889568, 0.009489], [5.74921, 5.64678, 0.006759], [2.98514, 0.108732, 0.001566], [8.506763, 5.647368, 0.004308], [5.766323, 0.109656, 0.005824], [7.093059, 4.264128, 1.958989], [4.355993, -1.292155, 1.958504], [4.371161, 1.490029, 1.902121], [7.14436, -1.247484, 1.966054], [4.380221, 7.020891, 1.95592], [8.563829, 5.608994, 3.851866], [5.699629, 0.047737, 3.885604], [0.22681, 0.064316, 3.870466], [5.734019, 5.70401, 4.054075], [2.966262, 0.198496, 3.856085], [2.768786, -0.710632, 13.962943], [7.732812, 6.038599, 13.97319], [4.44982, 1.548102, 14.208742], [3.972862, 5.376045, 13.975836], [6.191405, 3.811317, 13.982743], [4.765505, -0.345712, 12.0729], [6.96083, -2.067413, 12.094095], [3.614686, 7.375048, 12.089067], [5.85585, 5.704447, 12.01771], [2.572341, 1.27519, 12.080182], [3.916674, 5.436751, 10.113192], [6.14879, 3.780607, 10.115629], [2.821389, -0.644131, 10.117303], [7.812961, 5.992973, 10.117765], [4.479512, 1.556212, 10.116603], [5.872825, 5.723767, 8.187966], [8.119552, 4.101022, 8.145561], [4.775422, -0.337072, 8.157289], [6.984321, -2.028639, 8.142674], [3.608963, 7.365806, 8.144553], [7.803411, 6.193139, 6.206648], [4.363117, 1.422087, 5.865554], [3.925641, 5.393654, 6.213901], [6.393053, 3.99252, 6.04588], [2.724982, -0.752142, 6.222156], [5.335344, 2.666529, 6.917038]]}, "relaxed_by_dft_angstrom": {"symbols": ["Pd", "Pd", "Pd", "Pd", "Pd", "Pd", "Pd", "Pd", "Pd", "Pd", "Pd", "Pd", "Pd", "Pd", "Pd", "Pd", "Pd", "Pd", "Pd", "Pd", "Pd", "Pd", "Pd", "Pd", "Pd", "Pd", "Pd", "Pd", "Pd", "Pd", "Pd", "Pd", "Pd", "Pd", "Pd", "Pd", "Pd", "Pd", "Pd", "Pd", "Pd", "Pd", "Pd", "Pd", "Pd", "Pd", "Pd", "Pd", "Pd", "Pd", "Pd", "Pd", "Pd", "Pd", "Pd", "Pd", "Pd", "Pd", "Pd", "Pd", "Pd", "Pd", "Pd", "Pd", "Pd", "Pd", "Pd", "Pd", "Pd", "Pd", "Pd", "Pd", "Pd", "Pd", "Pd", "Pd", "Pd", "Pd", "Pd", "Pd", "Pd", "Pd", "Pd", "Pd", "Pd", "Pd", "Pd", "Pd", "Pd", "Pd", "Pd", "Pd", "Pd", "Pd", "Pd", "Pd", "Pd", "Pd", "Pd", "Pd", "N"], "cell": [[8.290332, -2.763444, 0.0], [2.763444, 8.290332, 0.0], [0.0, 0.0, 20.149965]], "positions": [[8.51069, 2.970943, 16.305332], [3.074295, 2.88966, 16.317333], [2.927463, 5.630839, 16.290511], [0.247489, 0.061478, 16.306794], [8.552159, 0.145043, 16.065821], [9.906353, 4.266073, 18.257432], [4.390429, 4.299022, 18.194616], [7.166831, 1.489856, 18.191101], [1.584326, 1.517168, 18.203205], [1.599227, 4.242331, 18.197158], [0.228152, 0.128075, -0.001556], [8.514788, 0.120781, 0.003348], [8.503935, 2.871077, 0.004654], [2.983009, 2.887768, 0.004207], [2.993946, 5.638237, -0.004132], [1.571841, 1.509604, 1.94984], [1.583547, 4.244871, 1.955472], [9.894957, 4.257172, 1.90334], [4.365128, 4.298753, 1.963642], [7.151177, 1.466547, 1.970885], [3.023701, 2.89001, 3.837139], [2.894112, 5.631271, 3.889832], [5.71984, 2.805104, 3.842249], [8.545513, 0.133091, 4.092863], [8.474252, 2.936323, 3.859941], [8.295818, 2.051966, 13.958213], [2.210229, 3.276149, 13.970899], [9.973699, 4.303712, 14.219778], [6.725088, -0.139075, 13.977699], [0.661263, 1.056343, 13.997056], [2.009088, 5.181101, 12.079045], [4.202845, 3.461374, 12.077776], [6.378425, 1.849356, 12.072112], [8.616082, 0.174929, 12.02732], [8.102702, 4.044521, 12.078787], [6.70117, -0.096637, 10.129524], [0.611685, 0.993504, 10.128416], [8.36421, 2.127288, 10.123065], [2.286577, 3.216943, 10.127199], [10.011137, 4.337521, 10.124027], [8.671156, 0.159825, 8.216348], [2.569799, 1.248679, 8.152917], [1.99338, 5.1982, 8.16646], [4.170583, 3.509794, 8.149156], [6.470869, 1.813541, 8.173833], [2.207898, 3.249141, 6.226032], [9.959467, 4.346112, 5.991118], [6.819563, -0.08979, 6.216329], [0.672143, 1.036887, 6.203458], [8.412312, 2.079465, 6.251757], [2.986927, 0.206165, 16.309871], [8.602615, 5.65491, 16.318306], [5.690211, 0.106604, 16.291512], [5.7721, 2.825981, 16.299915], [5.791019, 5.668163, 16.0667], [4.385057, 1.502474, 18.260954], [7.155205, -1.224629, 18.194205], [4.405793, 7.014234, 18.191332], [7.107878, 4.27808, 18.203612], [4.366124, -1.286024, 18.200258], [5.755218, 2.889168, 0.009125], [5.749401, 5.647539, 0.006897], [2.983683, 0.109416, 0.002776], [8.508251, 5.64716, 0.004289], [5.76535, 0.108168, 0.006406], [7.092519, 4.264465, 1.956356], [4.357486, -1.292044, 1.956331], [4.370773, 1.491104, 1.904264], [7.145673, -1.248885, 1.969415], [4.375876, 7.014548, 1.954381], [8.558163, 5.599661, 3.849987], [5.701547, 0.043684, 3.883773], [0.227631, 0.060978, 3.8712], [5.732633, 5.710337, 4.047627], [2.964717, 0.186841, 3.846661], [2.767565, -0.712301, 13.963787], [7.731861, 6.040139, 13.974837], [4.445452, 1.545618, 14.209397], [3.971889, 5.375613, 13.979183], [6.192674, 3.812483, 13.985322], [4.76366, -0.345833, 12.075212], [6.961248, -2.067555, 12.099081], [3.610504, 7.37386, 12.09324], [5.855035, 5.705809, 12.019539], [2.568173, 1.275805, 12.082539], [3.916866, 5.433899, 10.117353], [6.153081, 3.782181, 10.117473], [2.815951, -0.643384, 10.121504], [7.813664, 5.995614, 10.120915], [4.479311, 1.554647, 10.120273], [5.873723, 5.725169, 8.188217], [8.120362, 4.105673, 8.149971], [4.772337, -0.337314, 8.162644], [6.982127, -2.02576, 8.137542], [3.607876, 7.365957, 8.142615], [7.805107, 6.209267, 6.200274], [4.351068, 1.415662, 5.852159], [3.937117, 5.39422, 6.212321], [6.425896, 3.991193, 6.024526], [2.722862, -0.744428, 6.226031], [5.345688, 2.673747, 6.892391]]}}, {"cell": "Σ5(100) twist boundary with one N", "site": "interstitial, 6 neighbours at 1.98–2.20 Å and the next at 3.57", "energy_from_the_grain_eV": -0.282, "k_mesh": [4, 4, 2], "energy_eV": -698949.8325188057, "stress_GPa": [[1.1341, 0.0, -0.0], [0.0, 1.1341, -0.0], [-0.0, -0.0, -1.3989]], "total_site_moment_bohr_magnetons": 0.0, "start_made_by": "relaxation in the learned potential PET-OMat", "start_angstrom": {"symbols": ["Pd", "Pd", "Pd", "Pd", "Pd", "Pd", "Pd", "Pd", "Pd", "Pd", "Pd", "Pd", "Pd", "Pd", "Pd", "Pd", "Pd", "Pd", "Pd", "Pd", "Pd", "Pd", "Pd", "Pd", "Pd", "Pd", "Pd", "Pd", "Pd", "Pd", "Pd", "Pd", "Pd", "Pd", "Pd", "Pd", "Pd", "Pd", "Pd", "Pd", "Pd", "Pd", "Pd", "Pd", "Pd", "Pd", "Pd", "Pd", "Pd", "Pd", "Pd", "Pd", "Pd", "Pd", "Pd", "Pd", "Pd", "Pd", "Pd", "Pd", "Pd", "Pd", "Pd", "Pd", "Pd", "Pd", "Pd", "Pd", "Pd", "Pd", "Pd", "Pd", "Pd", "Pd", "Pd", "Pd", "Pd", "Pd", "Pd", "Pd", "Pd", "Pd", "Pd", "Pd", "Pd", "Pd", "Pd", "Pd", "Pd", "Pd", "Pd", "Pd", "Pd", "Pd", "Pd", "Pd", "Pd", "Pd", "Pd", "Pd", "N"], "cell": [[8.290332, -2.763444, 0.0], [2.763444, 8.290332, 0.0], [0.0, 0.0, 20.149965]], "positions": [[8.560908, 2.98932, 16.288156], [3.121344, 2.926169, 16.289496], [2.974505, 5.666288, 16.288156], [0.297537, 0.079884, 16.288156], [8.574388, 0.15288, 16.046632], [9.95611, 4.298046, 18.238278], [4.441384, 4.324522, 18.185408], [7.219142, 1.522441, 18.185408], [1.639303, 1.546763, 18.185408], [1.652888, 4.265581, 18.17898], [0.286379, 0.162028, -0.017758], [8.574388, 0.15288, -0.014904], [8.572066, 2.907176, -0.017758], [3.043003, 2.921961, 0.0035], [3.056648, 5.677446, -0.017758], [1.603681, 1.563022, 1.949332], [1.674185, 4.280011, 1.95209], [9.95611, 4.298046, 1.886262], [4.457642, 4.360143, 1.949332], [7.254763, 1.506182, 1.949332], [3.08516, 3.018215, 3.89219], [3.010092, 5.725361, 3.863453], [5.912836, 2.878665, 3.89219], [8.574388, 0.15288, 4.122312], [8.619982, 2.953732, 3.863453], [8.243871, 2.034109, 13.956885], [2.167362, 3.245285, 13.957255], [9.95611, 4.298046, 14.203288], [6.691083, -0.176081, 13.957255], [0.614573, 1.035095, 13.956885], [1.949468, 5.158149, 12.067655], [4.144071, 3.43633, 12.062327], [6.33095, 1.819754, 12.062327], [8.574388, 0.15288, 12.000519], [8.052769, 4.014357, 12.067655], [6.631288, -0.119582, 10.103669], [0.559153, 0.965084, 10.111141], [8.299291, 2.10412, 10.111141], [2.227157, 3.188785, 10.103669], [9.95611, 4.298046, 10.110389], [8.574388, 0.15288, 8.221193], [2.519732, 1.236939, 8.143694], [1.934298, 5.164806, 8.146844], [4.131559, 3.444093, 8.143694], [6.338713, 1.832266, 8.143694], [2.109249, 3.254585, 6.2697], [9.95611, 4.298046, 5.985035], [6.749196, -0.18538, 6.2697], [0.638935, 0.99984, 6.224943], [8.21951, 2.069364, 6.224943], [3.037655, 0.226724, 16.289496], [8.647384, 5.693249, 16.288156], [5.737101, 0.143035, 16.289496], [5.820789, 2.842481, 16.289496], [5.810944, 5.679768, 16.046632], [4.429222, 1.534602, 18.25036], [7.205557, -1.196376, 18.17898], [4.461688, 7.0486, 18.17898], [7.160201, 4.310937, 18.17898], [4.417061, -1.255318, 18.185408], [5.816581, 2.920822, 0.0035], [5.810944, 5.679768, -0.014904], [3.041864, 0.148383, 0.0035], [8.56524, 5.68209, -0.017758], [5.815441, 0.147244, 0.0035], [7.174631, 4.28964, 1.95209], [4.400802, -1.290939, 1.949332], [4.429222, 1.534602, 1.917591], [7.18426, -1.210807, 1.95209], [4.447257, 7.069897, 1.95209], [8.611796, 5.634175, 3.863453], [5.773285, 0.050989, 3.89219], [0.238463, 0.115472, 3.863453], [5.810944, 5.679768, 4.122312], [2.945609, 0.19054, 3.89219], [2.718539, -0.727258, 13.957255], [7.692173, 6.010285, 13.956885], [4.429222, 1.534602, 14.198872], [3.929715, 5.349251, 13.956885], [6.139906, 3.796462, 13.957255], [4.714374, -0.367126, 12.062327], [6.908977, -2.088944, 12.067655], [3.56912, 7.34518, 12.067655], [5.810944, 5.679768, 12.000519], [2.527494, 1.249451, 12.062327], [3.859705, 5.404671, 10.111141], [6.083405, 3.736668, 10.103669], [2.775038, -0.667464, 10.103669], [7.762184, 5.954864, 10.111141], [4.429222, 1.534602, 10.100471], [5.810944, 5.679768, 8.221193], [8.059427, 4.029527, 8.146844], [4.726886, -0.374888, 8.143694], [6.924147, -2.095602, 8.146844], [3.562462, 7.33001, 8.146844], [7.727428, 6.034646, 6.224943], [4.429222, 1.534602, 6.069443], [3.89446, 5.32489, 6.224943], [6.149205, 3.854576, 6.2697], [2.70924, -0.785371, 6.2697], [4.429222, 1.534602, 4.07178]]}, "relaxed_by_dft_angstrom": {"symbols": ["Pd", "Pd", "Pd", "Pd", "Pd", "Pd", "Pd", "Pd", "Pd", "Pd", "Pd", "Pd", "Pd", "Pd", "Pd", "Pd", "Pd", "Pd", "Pd", "Pd", "Pd", "Pd", "Pd", "Pd", "Pd", "Pd", "Pd", "Pd", "Pd", "Pd", "Pd", "Pd", "Pd", "Pd", "Pd", "Pd", "Pd", "Pd", "Pd", "Pd", "Pd", "Pd", "Pd", "Pd", "Pd", "Pd", "Pd", "Pd", "Pd", "Pd", "Pd", "Pd", "Pd", "Pd", "Pd", "Pd", "Pd", "Pd", "Pd", "Pd", "Pd", "Pd", "Pd", "Pd", "Pd", "Pd", "Pd", "Pd", "Pd", "Pd", "Pd", "Pd", "Pd", "Pd", "Pd", "Pd", "Pd", "Pd", "Pd", "Pd", "Pd", "Pd", "Pd", "Pd", "Pd", "Pd", "Pd", "Pd", "Pd", "Pd", "Pd", "Pd", "Pd", "Pd", "Pd", "Pd", "Pd", "Pd", "Pd", "Pd", "N"], "cell": [[8.290332, -2.763444, 0.0], [2.763444, 8.290332, 0.0], [0.0, 0.0, 20.149965]], "positions": [[8.557282, 2.991641, 16.285142], [3.119652, 2.922509, 16.289852], [2.972184, 5.662662, 16.285142], [0.301162, 0.077563, 16.285142], [8.574388, 0.15288, 16.046689], [9.95611, 4.298046, 18.231066], [4.439552, 4.322591, 18.183377], [7.217211, 1.524273, 18.183377], [1.641234, 1.544931, 18.183377], [1.64955, 4.265702, 18.173759], [0.286036, 0.159551, -0.024075], [8.574388, 0.15288, -0.022768], [8.572408, 2.909653, -0.024075], [3.040095, 2.923101, -0.001768], [3.054171, 5.677788, -0.024075], [1.597494, 1.562043, 1.942702], [1.672345, 4.283311, 1.947522], [9.95611, 4.298046, 1.888944], [4.456663, 4.366331, 1.942702], [7.260951, 1.507161, 1.942702], [3.075908, 3.017483, 3.879072], [3.018308, 5.728619, 3.868909], [5.912103, 2.887916, 3.879072], [8.574388, 0.15288, 4.126083], [8.623239, 2.945516, 3.868909], [8.245249, 2.032764, 13.956305], [2.168991, 3.244501, 13.95734], [9.95611, 4.298046, 14.203481], [6.689453, -0.175297, 13.95734], [0.613196, 1.03644, 13.956305], [1.950098, 5.159215, 12.069682], [4.143778, 3.436151, 12.062896], [6.330771, 1.820046, 12.062896], [8.574388, 0.15288, 12.002829], [8.053835, 4.013727, 12.069682], [6.633143, -0.121685, 10.107146], [0.558607, 0.965982, 10.113246], [8.299838, 2.103222, 10.113246], [2.225302, 3.190889, 10.107146], [9.95611, 4.298046, 10.112239], [8.574388, 0.15288, 8.217498], [2.514609, 1.242393, 8.153377], [1.936858, 5.165058, 8.149852], [4.137013, 3.449215, 8.153377], [6.343836, 1.826812, 8.153377], [2.127031, 3.253229, 6.272111], [9.95611, 4.298046, 5.986524], [6.731414, -0.184024, 6.272111], [0.630776, 1.005469, 6.232838], [8.227668, 2.063735, 6.232838], [3.041316, 0.225032, 16.289852], [8.649705, 5.696874, 16.285142], [5.738792, 0.146696, 16.289852], [5.817129, 2.844172, 16.289852], [5.810944, 5.679768, 16.046689], [4.429222, 1.534602, 18.251058], [7.208895, -1.196498, 18.173759], [4.461566, 7.045262, 18.173759], [7.160322, 4.314274, 18.173759], [4.418893, -1.253386, 18.183377], [5.817722, 2.92373, -0.001768], [5.810944, 5.679768, -0.022768], [3.040723, 0.145474, -0.001768], [8.567717, 5.681748, -0.024075], [5.81835, 0.146103, -0.001768], [7.177931, 4.291479, 1.947522], [4.401781, -1.297126, 1.942702], [4.429222, 1.534602, 1.909289], [7.186099, -1.214106, 1.947522], [4.443958, 7.068057, 1.947522], [8.60358, 5.630917, 3.868909], [5.782536, 0.051721, 3.879072], [0.235205, 0.123688, 3.868909], [5.810944, 5.679768, 4.126083], [2.946341, 0.181288, 3.879072], [2.719324, -0.725629, 13.95734], [7.690829, 6.008907, 13.956305], [4.429222, 1.534602, 14.196331], [3.93106, 5.350629, 13.956305], [6.139121, 3.794833, 13.95734], [4.714667, -0.366947, 12.062896], [6.908347, -2.090011, 12.069682], [3.568053, 7.34581, 12.069682], [5.810944, 5.679768, 12.002829], [2.527673, 1.249158, 12.062896], [3.860602, 5.405218, 10.113246], [6.085509, 3.738523, 10.107146], [2.772935, -0.669318, 10.107146], [7.761287, 5.954319, 10.113246], [4.429222, 1.534602, 10.101259], [5.810944, 5.679768, 8.217498], [8.059679, 4.026966, 8.149852], [4.721432, -0.380011, 8.153377], [6.921586, -2.095854, 8.149852], [3.56221, 7.33257, 8.149852], [7.7218, 6.026488, 6.232838], [4.429222, 1.534602, 6.092203], [3.900089, 5.333048, 6.232838], [6.147849, 3.836794, 6.272111], [2.710596, -0.767589, 6.272111], [4.429222, 1.534602, 4.10891]]}}], "run_times": ["r²SCAN equation of state in the DFT code (1 atoms): 6 s on 16 vCPUs (AMD EPYC).", "vibrations with the learned potential PET-OMat (108 atoms): 68 s on 16 vCPUs (Intel Xeon).", "search for sites, and vibrations, with the learned potential PET-OMat, 4 runs (88 to 108 atoms): 107 to 298 s each on 16 vCPUs (AMD EPYC, Intel Xeon).", "r²SCAN relaxation, 16 runs (88 to 109 atoms): 31 to 708 s each on 16 vCPUs (AMD EPYC, Intel Xeon).", "search for the boundary's structure with the learned potential PET-OMat, 3 runs (88 to 100 atoms): 54 to 67 s each on 16 vCPUs (AMD EPYC, Intel Xeon)."]}